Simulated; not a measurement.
{"material": "Na in Ru at 800 K", "family": "solutes at the grain boundaries of liners, plugs and other chip metals", "design": {"metal": "Ru", "solute": "Na", "kelvin": 800}, "subject": "A solute's segregation to high-angle grain boundaries of a metal", "method": "The DFT code: r²SCAN with PAW at 420 eV and Gaussian smearing of 0.2 eV, extrapolated to none, with spin where the host is Co, and a starting spin on solutes that may keep one. One solute lies in a crystal of 96 to 128 atoms, or at one of three high-angle boundaries in a periodic bicrystal of 80 to 112. The learned potential PET-OMat (or PET-MAD, for Ti, and for O and F in Co, Mo and W) picks up to four sites at each, and DFT relaxes them. The boundaries' widths, the harmonic vibrations and the thermal expansion come from such a potential. White and Coghlan's isotherm combines the sites. Each energy is corrected, from DFT's stress, for the strain that the cell would release if the grain could swell or the boundary widen. The boundary's stiffness is the potential's.", "check_against_measurements": {"summary": "No usable free energy of one solute was found measured in any of these metals, so the checks are on others. On fourteen pairs in Cu, Ni, Al, Pt and Nb, the change between two solutes was 0.28 eV off, against 0.46 for predicting no change, and on ten in Fe it was 0.55 against 0.35, mostly since P and S were 1.1 and 0.7 eV too strong, with nearly every large change in the right direction. The measured values were about 0.6 of ours, so the error grows with the strength. Four pairs in hcp metals were checked, which is too few for a verdict. Ca and Y in Mg (−0.37 and −0.25 eV) were near the −0.32 and −0.27 that we derived from single boundaries' profiles (Mouhib 2024, whose own value from the peak is about −0.16, and Robson 2016). Co and Cr in Zr were too strong by 1.2 and 0.5 eV, against tracer diffusion's −0.07 and 0 (Corvalán Moya 2007), and the cause is unchecked. In an as-grown Ru film, which needn't be at equilibrium, one impurity that segregates in our calculation wasn't enriched at the boundaries (Wang and co-workers). Nothing checks the deepest site or the added volume, and the clean boundaries' energies, which the reports print, failed a check against hot metals, by threefold in W and Mo.", "properties": {"free energy of segregation to the boundaries": {"bar": "unchecked", "least_change_taken_as_resolved": "0.7 eV"}}, "failed": {"a clean boundary's energy": "an error in a change of 0.60 in the logarithm, against a bar of 0.30 and 0.50 for predicting no change"}}, "limits": "Three ordered boundaries stand for a polycrystal's. The sites fill independently, so solutes neither attract nor repel one another, beyond their own images 5 to 10 Å away. Whether the solute would dissolve or precipitate isn't tested. A site is set aside if the boundary rebuilds around it and stays so without the solute. In the small cell one grain can slide about 1 Å towards a solute. Such sites are kept, and their number is rough. A solute with no preference comes out near −0.05 eV, since the sites that are counted can make several monolayers. The boundaries in Ti, hcp Co and Au include twins or other boundaries of low energy, since some that are more general rebuild in the potential. r²SCAN in the DFT code gives hcp Co a fault of −75 mJ/m², against a measured 27 (Korner 1983), and magnetises Pd, which is held nonmagnetic here. The causes are unchecked. A solute with spin starts from one state in each cell, and no lower one is sought. In test cells of non-magnetic metals, of which only Cu's had a grain boundary, other starts lowered none by more than 0.13 eV, except Co in Au (0.7 eV). At the twist boundaries of Ti and hcp Co, the k-mesh lacks some of the cell's symmetry along its long axis, which the DFT code may warn of. The effect wasn't measured.", "values": [{"property": "volume that one dissolved atom adds", "value": 3.106, "unit": "Å³"}, {"property": "free energy of segregation to the boundaries", "value": -0.98, "unit": "eV"}, {"property": "segregation energy at the deepest site that was calculated", "value": -1.209, "unit": "eV"}], "free_energy_of_segregation_eV_by_kelvin": {"400": -1.069, "500": -1.047, "600": -1.025, "700": -1.003, "800": -0.98, "900": -0.958}, "report": "Ru is hcp here, with a = 2.704 Å, c = 4.262 Å and a bulk modulus of 339 GPa.\nIn the grain, Na (in place of one Ru, 12 neighbours at 2.70–2.75 Å and the next at 3.76) changes the volume by +3.11 Å³, or +23% of one Ru atom's. The learned potential PET-OMat relaxed that cell, and r²SCAN relaxed it further.\nThe energy to move one Na from the grain to each site, without vibrations, so that a negative one attracts it. The learned potential PET-OMat picked and first relaxed these sites, and r²SCAN in the DFT code relaxed them further wherever its forces asked for that. A site's number names a place in that clean boundary, and is the same for every solute in this metal. Its count can take in other sites that are nearly alike.\n  Σ7(21-30) tilt, clean 1.90 J/m² at 0 K:\n    -1.21 eV, counted as 6.6 sites/nm² (in place of one Ru, 0.3 Å from site 2, 10 neighbours at 2.61–2.94 Å and the next at 3.32)\n    -0.43 eV, counted as 6.6 sites/nm² (in place of one Ru, 0.1 Å from site 3, 11 neighbours at 2.41–3.12 Å and the next at 3.47)\n  (11-22) twin, clean 0.77 J/m² at 0 K:\n    -0.49 eV, counted as 8.5 sites/nm² (in place of one Ru, 0.1 Å from site 3, with like sites only 2.65 Å apart, 12 neighbours at 2.66–2.80 Å and the next at 3.72)\n    -0.36 eV, counted as 16.9 sites/nm² (in place of one Ru, 0.1 Å from site 1, with like sites only 2.50 Å apart, 11 neighbours at 2.54–2.81 Å and the next at 3.57)\n    -0.18 eV, counted as 16.9 sites/nm² (in place of one Ru, 0.0 Å from site 2, with like sites only 2.65 Å apart, 12 neighbours at 2.69–2.79 Å and the next at 3.71)\n  Σ7(0001) twist, clean 1.19 J/m² at 0 K:\n    -1.16 eV, counted as 15.8 sites/nm² (in place of one Ru, 0.2 Å from site 10, 10 neighbours at 2.45–2.86 Å and the next at 3.16)\n    -1.13 eV, counted as 1.1 sites/nm² (in place of one Ru, with the grains slid, 10 neighbours at 2.46–2.85 Å and the next at 3.16)\n    -1.09 eV, counted as 1.1 sites/nm² (in place of one Ru, with the grains slid, 10 neighbours at 2.46–2.85 Å and the next at 3.14)\nTo the three boundaries together, at 800 K and a quarter of a monolayer, the free energy of segregation is -0.98 eV. It would be -1.10 without the vibrations and thermal expansion, which are the learned potential's, on the structures that it relaxed.", "cells": [{"cell": "clean grain", "k_mesh": [5, 5, 5], "energy_eV": -565507.420461315, "stress_GPa": [[-0.1759, 0.0, -0.0], [0.0, -0.1759, -0.0], [-0.0, -0.0, -0.1115]], "total_site_moment_bohr_magnetons": 0.0, "start_made_by": "the ideal lattice", "start_angstrom": {"symbols": ["Ru", "Ru", "Ru", "Ru", "Ru", "Ru", "Ru", "Ru", "Ru", "Ru", "Ru", "Ru", "Ru", "Ru", "Ru", "Ru", "Ru", "Ru", "Ru", "Ru", "Ru", "Ru", "Ru", "Ru", "Ru", "Ru", "Ru", "Ru", "Ru", "Ru", "Ru", "Ru", "Ru", "Ru", "Ru", "Ru", "Ru", "Ru", "Ru", "Ru", "Ru", "Ru", "Ru", "Ru", "Ru", "Ru", "Ru", "Ru", "Ru", "Ru", "Ru", "Ru", "Ru", "Ru", "Ru", "Ru", "Ru", "Ru", "Ru", "Ru", "Ru", "Ru", "Ru", "Ru", "Ru", "Ru", "Ru", "Ru", "Ru", "Ru", "Ru", "Ru", "Ru", "Ru", "Ru", "Ru", "Ru", "Ru", "Ru", "Ru", "Ru", "Ru", "Ru", "Ru", "Ru", "Ru", "Ru", "Ru", "Ru", "Ru", "Ru", "Ru", "Ru", "Ru", "Ru", "Ru"], "cell": [[10.8148, 0.0, 0.0], [-5.4074, 9.365892, 0.0], [0.0, 0.0, 12.7848]], "positions": [[0.0, 0.0, 0.0], [0.0, 1.560982, 2.1308], [0.0, 0.0, 4.2616], [0.0, 1.560982, 6.3924], [0.0, 0.0, 8.5232], [0.0, 1.560982, 10.654], [-1.35185, 2.341473, 0.0], [-1.35185, 3.902455, 2.1308], [-1.35185, 2.341473, 4.2616], [-1.35185, 3.902455, 6.3924], [-1.35185, 2.341473, 8.5232], [-1.35185, 3.902455, 10.654], [-2.7037, 4.682946, 0.0], [-2.7037, 6.243928, 2.1308], [-2.7037, 4.682946, 4.2616], [-2.7037, 6.243928, 6.3924], [-2.7037, 4.682946, 8.5232], [-2.7037, 6.243928, 10.654], [-4.05555, 7.024419, 0.0], [-4.05555, 8.585401, 2.1308], [-4.05555, 7.024419, 4.2616], [-4.05555, 8.585401, 6.3924], [-4.05555, 7.024419, 8.5232], [-4.05555, 8.585401, 10.654], [2.7037, 0.0, 0.0], [2.7037, 1.560982, 2.1308], [2.7037, 0.0, 4.2616], [2.7037, 1.560982, 6.3924], [2.7037, 0.0, 8.5232], [2.7037, 1.560982, 10.654], [1.35185, 2.341473, 0.0], [1.35185, 3.902455, 2.1308], [1.35185, 2.341473, 4.2616], [1.35185, 3.902455, 6.3924], [1.35185, 2.341473, 8.5232], [1.35185, 3.902455, 10.654], [0.0, 4.682946, 0.0], [0.0, 6.243928, 2.1308], [0.0, 4.682946, 4.2616], [0.0, 6.243928, 6.3924], [0.0, 4.682946, 8.5232], [0.0, 6.243928, 10.654], [-1.35185, 7.024419, 0.0], [-1.35185, 8.585401, 2.1308], [-1.35185, 7.024419, 4.2616], [-1.35185, 8.585401, 6.3924], [-1.35185, 7.024419, 8.5232], [-1.35185, 8.585401, 10.654], [5.4074, 0.0, 0.0], [5.4074, 1.560982, 2.1308], [5.4074, 0.0, 4.2616], [5.4074, 1.560982, 6.3924], [5.4074, 0.0, 8.5232], [5.4074, 1.560982, 10.654], [4.05555, 2.341473, 0.0], [4.05555, 3.902455, 2.1308], [4.05555, 2.341473, 4.2616], [4.05555, 3.902455, 6.3924], [4.05555, 2.341473, 8.5232], [4.05555, 3.902455, 10.654], [2.7037, 4.682946, 0.0], [2.7037, 6.243928, 2.1308], [2.7037, 4.682946, 4.2616], [2.7037, 6.243928, 6.3924], [2.7037, 4.682946, 8.5232], [2.7037, 6.243928, 10.654], [1.35185, 7.024419, 0.0], [1.35185, 8.585401, 2.1308], [1.35185, 7.024419, 4.2616], [1.35185, 8.585401, 6.3924], [1.35185, 7.024419, 8.5232], [1.35185, 8.585401, 10.654], [8.1111, 0.0, 0.0], [8.1111, 1.560982, 2.1308], [8.1111, 0.0, 4.2616], [8.1111, 1.560982, 6.3924], [8.1111, 0.0, 8.5232], [8.1111, 1.560982, 10.654], [6.75925, 2.341473, 0.0], [6.75925, 3.902455, 2.1308], [6.75925, 2.341473, 4.2616], [6.75925, 3.902455, 6.3924], [6.75925, 2.341473, 8.5232], [6.75925, 3.902455, 10.654], [5.4074, 4.682946, 0.0], [5.4074, 6.243928, 2.1308], [5.4074, 4.682946, 4.2616], [5.4074, 6.243928, 6.3924], [5.4074, 4.682946, 8.5232], [5.4074, 6.243928, 10.654], [4.05555, 7.024419, 0.0], [4.05555, 8.585401, 2.1308], [4.05555, 7.024419, 4.2616], [4.05555, 8.585401, 6.3924], [4.05555, 7.024419, 8.5232], [4.05555, 8.585401, 10.654]]}, "relaxed_by_dft_angstrom": {"symbols": ["Ru", "Ru", "Ru", "Ru", "Ru", "Ru", "Ru", "Ru", "Ru", "Ru", "Ru", "Ru", "Ru", "Ru", "Ru", "Ru", "Ru", "Ru", "Ru", "Ru", "Ru", "Ru", "Ru", "Ru", "Ru", "Ru", "Ru", "Ru", "Ru", "Ru", "Ru", "Ru", "Ru", "Ru", "Ru", "Ru", "Ru", "Ru", "Ru", "Ru", "Ru", "Ru", "Ru", "Ru", "Ru", "Ru", "Ru", "Ru", "Ru", "Ru", "Ru", "Ru", "Ru", "Ru", "Ru", "Ru", "Ru", "Ru", "Ru", "Ru", "Ru", "Ru", "Ru", "Ru", "Ru", "Ru", "Ru", "Ru", "Ru", "Ru", "Ru", "Ru", "Ru", "Ru", "Ru", "Ru", "Ru", "Ru", "Ru", "Ru", "Ru", "Ru", "Ru", "Ru", "Ru", "Ru", "Ru", "Ru", "Ru", "Ru", "Ru", "Ru", "Ru", "Ru", "Ru", "Ru"], "cell": [[10.8148, 0.0, 0.0], [-5.4074, 9.365892, 0.0], [0.0, 0.0, 12.7848]], "positions": [[-0.0, -0.0, -0.0], [0.0, 1.560982, 2.1308], [-0.0, -0.0, 4.2616], [0.0, 1.560982, 6.3924], [-0.0, -0.0, 8.5232], [0.0, 1.560982, 10.654], [-1.35185, 2.341473, -0.0], [-1.35185, 3.902455, 2.1308], [-1.35185, 2.341473, 4.2616], [-1.35185, 3.902455, 6.3924], [-1.35185, 2.341473, 8.5232], [-1.35185, 3.902455, 10.654], [-2.7037, 4.682946, -0.0], [-2.7037, 6.243928, 2.1308], [-2.7037, 4.682946, 4.2616], [-2.7037, 6.243928, 6.3924], [-2.7037, 4.682946, 8.5232], [-2.7037, 6.243928, 10.654], [-4.05555, 7.024419, -0.0], [-4.05555, 8.585401, 2.1308], [-4.05555, 7.024419, 4.2616], [-4.05555, 8.585401, 6.3924], [-4.05555, 7.024419, 8.5232], [-4.05555, 8.585401, 10.654], [2.7037, -0.0, -0.0], [2.7037, 1.560982, 2.1308], [2.7037, -0.0, 4.2616], [2.7037, 1.560982, 6.3924], [2.7037, -0.0, 8.5232], [2.7037, 1.560982, 10.654], [1.35185, 2.341473, -0.0], [1.35185, 3.902455, 2.1308], [1.35185, 2.341473, 4.2616], [1.35185, 3.902455, 6.3924], [1.35185, 2.341473, 8.5232], [1.35185, 3.902455, 10.654], [-0.0, 4.682946, -0.0], [0.0, 6.243928, 2.1308], [-0.0, 4.682946, 4.2616], [0.0, 6.243928, 6.3924], [-0.0, 4.682946, 8.5232], [0.0, 6.243928, 10.654], [-1.35185, 7.024419, -0.0], [-1.35185, 8.585401, 2.1308], [-1.35185, 7.024419, 4.2616], [-1.35185, 8.585401, 6.3924], [-1.35185, 7.024419, 8.5232], [-1.35185, 8.585401, 10.654], [5.4074, -0.0, -0.0], [5.4074, 1.560982, 2.1308], [5.4074, -0.0, 4.2616], [5.4074, 1.560982, 6.3924], [5.4074, -0.0, 8.5232], [5.4074, 1.560982, 10.654], [4.05555, 2.341473, -0.0], [4.05555, 3.902455, 2.1308], [4.05555, 2.341473, 4.2616], [4.05555, 3.902455, 6.3924], [4.05555, 2.341473, 8.5232], [4.05555, 3.902455, 10.654], [2.7037, 4.682946, -0.0], [2.7037, 6.243928, 2.1308], [2.7037, 4.682946, 4.2616], [2.7037, 6.243928, 6.3924], [2.7037, 4.682946, 8.5232], [2.7037, 6.243928, 10.654], [1.35185, 7.024419, -0.0], [1.35185, 8.585401, 2.1308], [1.35185, 7.024419, 4.2616], [1.35185, 8.585401, 6.3924], [1.35185, 7.024419, 8.5232], [1.35185, 8.585401, 10.654], [8.1111, -0.0, -0.0], [8.1111, 1.560982, 2.1308], [8.1111, -0.0, 4.2616], [8.1111, 1.560982, 6.3924], [8.1111, -0.0, 8.5232], [8.1111, 1.560982, 10.654], [6.75925, 2.341473, -0.0], [6.75925, 3.902455, 2.1308], [6.75925, 2.341473, 4.2616], [6.75925, 3.902455, 6.3924], [6.75925, 2.341473, 8.5232], [6.75925, 3.902455, 10.654], [5.4074, 4.682946, -0.0], [5.4074, 6.243928, 2.1308], [5.4074, 4.682946, 4.2616], [5.4074, 6.243928, 6.3924], [5.4074, 4.682946, 8.5232], [5.4074, 6.243928, 10.654], [4.05555, 7.024419, -0.0], [4.05555, 8.585401, 2.1308], [4.05555, 7.024419, 4.2616], [4.05555, 8.585401, 6.3924], [4.05555, 7.024419, 8.5232], [4.05555, 8.585401, 10.654]]}}, {"cell": "grain with one Na", "site": "in place of one Ru, 12 neighbours at 2.70–2.75 Å and the next at 3.76", "energy_from_the_grain_eV": 0.0, "k_mesh": [5, 5, 5], "energy_eV": -561102.1886291088, "stress_GPa": [[-0.8083, -0.0, -0.0], [-0.0, -0.8083, -0.0], [-0.0, -0.0, -1.2856]], "total_site_moment_bohr_magnetons": 0.0, "start_made_by": "relaxation in the learned potential PET-OMat", "start_angstrom": {"symbols": ["Na", "Ru", "Ru", "Ru", "Ru", "Ru", "Ru", "Ru", "Ru", "Ru", "Ru", "Ru", "Ru", "Ru", "Ru", "Ru", "Ru", "Ru", "Ru", "Ru", "Ru", "Ru", "Ru", "Ru", "Ru", "Ru", "Ru", "Ru", "Ru", "Ru", "Ru", "Ru", "Ru", "Ru", "Ru", "Ru", "Ru", "Ru", "Ru", "Ru", "Ru", "Ru", "Ru", "Ru", "Ru", "Ru", "Ru", "Ru", "Ru", "Ru", "Ru", "Ru", "Ru", "Ru", "Ru", "Ru", "Ru", "Ru", "Ru", "Ru", "Ru", "Ru", "Ru", "Ru", "Ru", "Ru", "Ru", "Ru", "Ru", "Ru", "Ru", "Ru", "Ru", "Ru", "Ru", "Ru", "Ru", "Ru", "Ru", "Ru", "Ru", "Ru", "Ru", "Ru", "Ru", "Ru", "Ru", "Ru", "Ru", "Ru", "Ru", "Ru", "Ru", "Ru", "Ru", "Ru"], "cell": [[10.8148, 0.0, 0.0], [-5.4074, 9.365892, 0.0], [0.0, 0.0, 12.7848]], "positions": [[0.000944, 0.003896, 0.004883], [0.000944, 1.587395, 2.19273], [0.000944, 0.003896, 4.26038], [0.000944, 1.563113, 6.397283], [0.000944, 0.003896, 8.534187], [0.000944, 1.587395, 10.601837], [-1.375554, 2.389638, 0.004883], [-1.351902, 3.910903, 2.145614], [-1.356588, 2.348961, 4.276491], [-1.351133, 3.909229, 6.397283], [-1.356588, 2.348961, 8.518075], [-1.351902, 3.910903, 10.648952], [-2.695059, 4.691286, 0.004883], [-2.699313, 6.244686, 2.145614], [-2.70453, 4.685818, 4.26964], [-2.700377, 6.246189, 6.397283], [-2.70453, 4.685818, 8.524926], [-2.699313, 6.244686, 10.648952], [-4.028592, 6.984835, 0.004883], [-4.035105, 8.578039, 2.19273], [-4.054337, 7.021599, 4.276491], [-4.056134, 8.59018, 6.397283], [-4.054337, 7.021599, 8.518075], [-4.035105, 8.578039, 10.601837], [2.755306, 0.003108, 0.004883], [2.693526, 1.55846, 2.126726], [2.710595, 0.007022, 4.276491], [2.704878, 1.565013, 6.397283], [2.710595, 0.007022, 8.518075], [2.693526, 1.55846, 10.66784], [1.377442, 2.389638, 0.004883], [1.353791, 3.910903, 2.145614], [1.358476, 2.348961, 4.276491], [1.353021, 3.909229, 6.397283], [1.358476, 2.348961, 8.518075], [1.353791, 3.910903, 10.648952], [0.000944, 4.684347, 0.004883], [0.000944, 6.247824, 2.13653], [0.000944, 4.689403, 4.267491], [0.000944, 6.247824, 6.397283], [0.000944, 4.689403, 8.527075], [0.000944, 6.247824, 10.658037], [-1.353067, 7.029563, 0.004883], [-1.346466, 8.587885, 2.145614], [-1.348688, 7.027035, 4.267491], [-1.3483, 8.588055, 6.397283], [-1.348688, 7.027035, 8.527075], [-1.346466, 8.587885, 10.648952], [5.408344, -0.004991, 0.004883], [5.408344, 1.564556, 2.137728], [5.408344, 0.005946, 4.26964], [5.408344, 1.567495, 6.397283], [5.408344, 0.005946, 8.524926], [5.408344, 1.564556, 10.656839], [4.056611, 2.345437, 0.004883], [4.056215, 3.906513, 2.137728], [4.054353, 2.344133, 4.264176], [4.05876, 3.905043, 6.397283], [4.054353, 2.344133, 8.53039], [4.056215, 3.906513, 10.656839], [2.696947, 4.691286, 0.004883], [2.701201, 6.244686, 2.145614], [2.706419, 4.685818, 4.26964], [2.702265, 6.246189, 6.397283], [2.706419, 4.685818, 8.524926], [2.701201, 6.244686, 10.648952], [1.354955, 7.029563, 0.004883], [1.348355, 8.587885, 2.145614], [1.350577, 7.027035, 4.267491], [1.350189, 8.588055, 6.397283], [1.350577, 7.027035, 8.527075], [1.348355, 8.587885, 10.648952], [8.061382, 0.003108, 0.004883], [8.123162, 1.55846, 2.126726], [8.106093, 0.007022, 4.276491], [8.111811, 1.565013, 6.397283], [8.106093, 0.007022, 8.518075], [8.123162, 1.55846, 10.66784], [6.760078, 2.345437, 0.004883], [6.760474, 3.906513, 2.137728], [6.762335, 2.344133, 4.264176], [6.757928, 3.905043, 6.397283], [6.762335, 2.344133, 8.53039], [6.760474, 3.906513, 10.656839], [5.408344, 4.686708, 0.004883], [5.408344, 6.260662, 2.126726], [5.408344, 4.689315, 4.264176], [5.408344, 6.247555, 6.397283], [5.408344, 4.689315, 8.53039], [5.408344, 6.260662, 10.66784], [4.03048, 6.984835, 0.004883], [4.036994, 8.578039, 2.19273], [4.056225, 7.021599, 4.276491], [4.058023, 8.59018, 6.397283], [4.056225, 7.021599, 8.518075], [4.036994, 8.578039, 10.601837]]}, "relaxed_by_dft_angstrom": {"symbols": ["Na", "Ru", "Ru", "Ru", "Ru", "Ru", "Ru", "Ru", "Ru", "Ru", "Ru", "Ru", "Ru", "Ru", "Ru", "Ru", "Ru", "Ru", "Ru", "Ru", "Ru", "Ru", "Ru", "Ru", "Ru", "Ru", "Ru", "Ru", "Ru", "Ru", "Ru", "Ru", "Ru", "Ru", "Ru", "Ru", "Ru", "Ru", "Ru", "Ru", "Ru", "Ru", "Ru", "Ru", "Ru", "Ru", "Ru", "Ru", "Ru", "Ru", "Ru", "Ru", "Ru", "Ru", "Ru", "Ru", "Ru", "Ru", "Ru", "Ru", "Ru", "Ru", "Ru", "Ru", "Ru", "Ru", "Ru", "Ru", "Ru", "Ru", "Ru", "Ru", "Ru", "Ru", "Ru", "Ru", "Ru", "Ru", "Ru", "Ru", "Ru", "Ru", "Ru", "Ru", "Ru", "Ru", "Ru", "Ru", "Ru", "Ru", "Ru", "Ru", "Ru", "Ru", "Ru", "Ru"], "cell": [[10.8148, 0.0, 0.0], [-5.4074, 9.365892, 0.0], [0.0, 0.0, 12.7848]], "positions": [[0.000944, 0.003896, 0.004883], [0.000944, 1.583994, 2.194585], [0.000944, 0.003896, 4.263928], [0.000944, 1.565185, 6.397283], [0.000944, 0.003896, 8.530638], [0.000944, 1.583994, 10.599982], [-1.373889, 2.386343, 0.004883], [-1.352745, 3.908519, 2.143429], [-1.356771, 2.349516, 4.273149], [-1.35171, 3.908955, 6.397283], [-1.356771, 2.349516, 8.521417], [-1.352745, 3.908519, 10.651137], [-2.696816, 4.690272, 0.004883], [-2.701798, 6.245147, 2.143429], [-2.705114, 4.685481, 4.269517], [-2.700903, 6.245826, 6.397283], [-2.705114, 4.685481, 8.525049], [-2.701798, 6.245147, 10.651137], [-4.030614, 6.987924, 0.004883], [-4.038051, 8.57974, 2.194585], [-4.053947, 7.021163, 4.273149], [-4.05434, 8.589144, 6.397283], [-4.053947, 7.021163, 8.521417], [-4.038051, 8.57974, 10.599982], [2.75162, 0.003314, 0.004883], [2.693174, 1.558256, 2.124586], [2.711167, 0.006902, 4.273149], [2.704819, 1.564979, 6.397283], [2.711167, 0.006902, 8.521417], [2.693174, 1.558256, 10.66998], [1.375778, 2.386343, 0.004883], [1.354634, 3.908519, 2.143429], [1.358659, 2.349516, 4.273149], [1.353598, 3.908955, 6.397283], [1.358659, 2.349516, 8.521417], [1.354634, 3.908519, 10.651137], [0.000944, 4.679601, 0.004883], [0.000944, 6.247824, 2.137601], [0.000944, 4.687307, 4.265066], [0.000944, 6.247824, 6.397283], [0.000944, 4.687307, 8.5295], [0.000944, 6.247824, 10.656966], [-1.357177, 7.031936, 0.004883], [-1.348109, 8.589807, 2.143429], [-1.350503, 7.028083, 4.265066], [-1.348249, 8.588692, 6.397283], [-1.350503, 7.028083, 8.5295], [-1.348109, 8.589807, 10.651137], [5.408344, -0.002962, 0.004883], [5.408344, 1.564881, 2.138078], [5.408344, 0.006619, 4.269517], [5.408344, 1.56605, 6.397283], [5.408344, 0.006619, 8.525049], [5.408344, 1.564881, 10.656488], [4.052154, 2.342864, 0.004883], [4.056496, 3.90635, 2.138078], [4.053471, 2.343624, 4.26352], [4.057509, 3.905766, 6.397283], [4.053471, 2.343624, 8.531046], [4.056496, 3.90635, 10.656488], [2.698704, 4.690272, 0.004883], [2.703687, 6.245147, 2.143429], [2.707002, 4.685481, 4.269517], [2.702791, 6.245826, 6.397283], [2.707002, 4.685481, 8.525049], [2.703687, 6.245147, 10.651137], [1.359065, 7.031936, 0.004883], [1.349997, 8.589807, 2.143429], [1.352392, 7.028083, 4.265066], [1.350138, 8.588692, 6.397283], [1.352392, 7.028083, 8.5295], [1.349997, 8.589807, 10.651137], [8.065068, 0.003314, 0.004883], [8.123514, 1.558256, 2.124586], [8.105521, 0.006902, 4.273149], [8.11187, 1.564979, 6.397283], [8.105521, 0.006902, 8.521417], [8.123514, 1.558256, 10.66998], [6.764535, 2.342864, 0.004883], [6.760192, 3.90635, 2.138078], [6.763218, 2.343624, 4.26352], [6.759179, 3.905766, 6.397283], [6.763218, 2.343624, 8.531046], [6.760192, 3.90635, 10.656488], [5.408344, 4.691854, 0.004883], [5.408344, 6.261069, 2.124586], [5.408344, 4.690334, 4.26352], [5.408344, 6.247623, 6.397283], [5.408344, 4.690334, 8.531046], [5.408344, 6.261069, 10.66998], [4.032502, 6.987924, 0.004883], [4.039939, 8.57974, 2.194585], [4.055836, 7.021163, 4.273149], [4.056229, 8.589144, 6.397283], [4.055836, 7.021163, 8.521417], [4.039939, 8.57974, 10.599982]]}}, {"cell": "clean Σ7(21-30) tilt boundary", "k_mesh": [4, 5, 2], "energy_eV": -518367.3519199305, "stress_GPa": [[-1.9468, 0.0, -0.1943], [0.0, -1.3993, 0.0], [-0.1943, 0.0, 0.2941]], "total_site_moment_bohr_magnetons": 0.0, "start_made_by": "relaxation in the learned potential PET-OMat", "start_angstrom": {"symbols": ["Ru", "Ru", "Ru", "Ru", "Ru", "Ru", "Ru", "Ru", "Ru", "Ru", "Ru", "Ru", "Ru", "Ru", "Ru", "Ru", "Ru", "Ru", "Ru", "Ru", "Ru", "Ru", "Ru", "Ru", "Ru", "Ru", "Ru", "Ru", "Ru", "Ru", "Ru", "Ru", "Ru", "Ru", "Ru", "Ru", "Ru", "Ru", "Ru", "Ru", "Ru", "Ru", "Ru", "Ru", "Ru", "Ru", "Ru", "Ru", "Ru", "Ru", "Ru", "Ru", "Ru", "Ru", "Ru", "Ru", "Ru", "Ru", "Ru", "Ru", "Ru", "Ru", "Ru", "Ru", "Ru", "Ru", "Ru", "Ru", "Ru", "Ru", "Ru", "Ru", "Ru", "Ru", "Ru", "Ru", "Ru", "Ru", "Ru", "Ru", "Ru", "Ru", "Ru", "Ru", "Ru", "Ru", "Ru", "Ru"], "cell": [[8.5232, 0.0, 0.0], [0.0, 7.153318, 0.0], [1.70464, 0.0, 19.963102]], "positions": [[2.776011, 2.467743, 15.39918], [4.81435, 0.773659, 15.719902], [2.808859, 4.809463, 16.422258], [4.910156, 3.308868, 16.615351], [2.728512, 0.270566, 17.133561], [4.891483, 5.930057, 17.470215], [2.756211, 2.788362, 18.078582], [4.881137, 1.284975, 18.338855], [2.767071, 5.379304, 18.95498], [4.892705, 3.832356, 19.229319], [2.755168, 0.773532, 19.828741], [3.191268, 6.391709, 0.158224], [1.053731, 3.332886, 0.757645], [3.179365, 1.785938, 1.031984], [1.065299, 5.880266, 1.648109], [3.190225, 4.376879, 1.908382], [1.054953, 1.235184, 2.516749], [3.217925, 6.894676, 2.853404], [1.03628, 3.856374, 3.371614], [3.137577, 2.355778, 3.564706], [1.132086, 6.391582, 4.267062], [3.170425, 4.697498, 4.587784], [1.891945, 6.044402, 14.569336], [4.115206, 4.350318, 14.248614], [1.859097, 1.232805, 13.546257], [4.0194, 6.885527, 13.353165], [1.939445, 3.847225, 12.834955], [4.038073, 2.353398, 12.4983], [1.911745, 6.365021, 11.889934], [4.048419, 4.861634, 11.62966], [1.900885, 1.802645, 11.013536], [4.036851, 0.255697, 10.739197], [1.912788, 4.350191, 10.139775], [4.033648, 2.81505, 9.847189], [1.909585, 6.909545, 9.247768], [4.045551, 5.362597, 8.973429], [1.898017, 2.303607, 8.357304], [4.034691, 0.800221, 8.097031], [1.908363, 4.811843, 7.488664], [4.006992, 3.318017, 7.15201], [1.927036, 0.279715, 6.6338], [4.087339, 5.932437, 6.440707], [1.83123, 2.814923, 5.738351], [4.054491, 1.120839, 5.417629], [7.037611, 2.467743, 15.39918], [9.07595, 0.773659, 15.719902], [7.070459, 4.809463, 16.422258], [9.171756, 3.308868, 16.615351], [6.990112, 0.270566, 17.133561], [9.153083, 5.930057, 17.470215], [7.017811, 2.788362, 18.078582], [9.142737, 1.284975, 18.338855], [7.028671, 5.379304, 18.95498], [9.154305, 3.832356, 19.229319], [7.016768, 0.773532, 19.828741], [7.452868, 6.391709, 0.158224], [5.315331, 3.332886, 0.757645], [7.440965, 1.785938, 1.031984], [5.326899, 5.880266, 1.648109], [7.451825, 4.376879, 1.908382], [5.316553, 1.235184, 2.516749], [7.479525, 6.894676, 2.853404], [5.29788, 3.856374, 3.371614], [7.399177, 2.355778, 3.564706], [5.393686, 6.391582, 4.267062], [7.432025, 4.697498, 4.587784], [6.153545, 6.044402, 14.569336], [8.376806, 4.350318, 14.248614], [6.120697, 1.232805, 13.546257], [8.281, 6.885527, 13.353165], [6.201045, 3.847225, 12.834955], [8.299673, 2.353398, 12.4983], [6.173345, 6.365021, 11.889934], [8.310019, 4.861634, 11.62966], [6.162485, 1.802645, 11.013536], [8.298451, 0.255697, 10.739197], [6.174388, 4.350191, 10.139775], [8.295248, 2.81505, 9.847189], [6.171185, 6.909545, 9.247768], [8.307151, 5.362597, 8.973429], [6.159617, 2.303607, 8.357304], [8.296291, 0.800221, 8.097031], [6.169963, 4.811843, 7.488664], [8.268592, 3.318017, 7.15201], [6.188636, 0.279715, 6.6338], [8.348939, 5.932437, 6.440707], [6.09283, 2.814923, 5.738351], [8.316091, 1.120839, 5.417629]]}, "relaxed_by_dft_angstrom": {"symbols": ["Ru", "Ru", "Ru", "Ru", "Ru", "Ru", "Ru", "Ru", "Ru", "Ru", "Ru", "Ru", "Ru", "Ru", "Ru", "Ru", "Ru", "Ru", "Ru", "Ru", "Ru", "Ru", "Ru", "Ru", "Ru", "Ru", "Ru", "Ru", "Ru", "Ru", "Ru", "Ru", "Ru", "Ru", "Ru", "Ru", "Ru", "Ru", "Ru", "Ru", "Ru", "Ru", "Ru", "Ru", "Ru", "Ru", "Ru", "Ru", "Ru", "Ru", "Ru", "Ru", "Ru", "Ru", "Ru", "Ru", "Ru", "Ru", "Ru", "Ru", "Ru", "Ru", "Ru", "Ru", "Ru", "Ru", "Ru", "Ru", "Ru", "Ru", "Ru", "Ru", "Ru", "Ru", "Ru", "Ru", "Ru", "Ru", "Ru", "Ru", "Ru", "Ru", "Ru", "Ru", "Ru", "Ru", "Ru", "Ru"], "cell": [[8.5232, 0.0, 0.0], [0.0, 7.153318, 0.0], [1.70464, 0.0, 19.963102]], "positions": [[2.792939, 2.470579, 15.385663], [4.820038, 0.774963, 15.722525], [2.79721, 4.809615, 16.422747], [4.915034, 3.316141, 16.624051], [2.727698, 0.266132, 17.116726], [4.895806, 5.927528, 17.459346], [2.752251, 2.7919, 18.072593], [4.882865, 1.288611, 18.333454], [2.772863, 5.387952, 18.953972], [4.893718, 3.840813, 19.221853], [2.755332, 0.76991, 19.826138], [3.191104, 6.395331, 0.160826], [1.052719, 3.324428, 0.765111], [3.173573, 1.777289, 1.032992], [1.063571, 5.87663, 1.65351], [3.194185, 4.373341, 1.914371], [1.05063, 1.237713, 2.527618], [3.218738, 6.89911, 2.870238], [1.031402, 3.849101, 3.362913], [3.149226, 2.355627, 3.564217], [1.126398, 6.390279, 4.264439], [3.153497, 4.694662, 4.601301], [1.875017, 6.047238, 14.582852], [4.109518, 4.351622, 14.24599], [1.870746, 1.232956, 13.545768], [4.014522, 6.8928, 13.344464], [1.940258, 3.842791, 12.851789], [4.03375, 2.350869, 12.509169], [1.915705, 6.368559, 11.895922], [4.046691, 4.86527, 11.635061], [1.895093, 1.811293, 11.014543], [4.035839, 0.264154, 10.746662], [1.912624, 4.346569, 10.142377], [4.033812, 2.818672, 9.844587], [1.910598, 6.901087, 9.240302], [4.051343, 5.353948, 8.972421], [1.899745, 2.299971, 8.351903], [4.030731, 0.796682, 8.091042], [1.912686, 4.814372, 7.477795], [4.006178, 3.322451, 7.135175], [1.931914, 0.272442, 6.6425], [4.07569, 5.932286, 6.441196], [1.836918, 2.81362, 5.740974], [4.071419, 1.118003, 5.404112], [7.054539, 2.470579, 15.385663], [9.081638, 0.774963, 15.722525], [7.05881, 4.809615, 16.422747], [9.176634, 3.316141, 16.624051], [6.989298, 0.266132, 17.116726], [9.157406, 5.927528, 17.459346], [7.013851, 2.7919, 18.072593], [9.144465, 1.288611, 18.333454], [7.034463, 5.387952, 18.953972], [9.155318, 3.840813, 19.221853], [7.016932, 0.76991, 19.826138], [7.452704, 6.395331, 0.160826], [5.314319, 3.324428, 0.765111], [7.435173, 1.777289, 1.032992], [5.325171, 5.87663, 1.65351], [7.455785, 4.373341, 1.914371], [5.31223, 1.237713, 2.527618], [7.480338, 6.89911, 2.870238], [5.293002, 3.849101, 3.362913], [7.410826, 2.355627, 3.564217], [5.387998, 6.390279, 4.264439], [7.415097, 4.694662, 4.601301], [6.136617, 6.047238, 14.582852], [8.371118, 4.351622, 14.24599], [6.132346, 1.232956, 13.545768], [8.276122, 6.8928, 13.344464], [6.201858, 3.842791, 12.851789], [8.29535, 2.350869, 12.509169], [6.177305, 6.368559, 11.895922], [8.308291, 4.86527, 11.635061], [6.156693, 1.811293, 11.014543], [8.297439, 0.264154, 10.746662], [6.174224, 4.346569, 10.142377], [8.295412, 2.818672, 9.844587], [6.172198, 6.901087, 9.240302], [8.312943, 5.353948, 8.972421], [6.161345, 2.299971, 8.351903], [8.292331, 0.796682, 8.091042], [6.174286, 4.814372, 7.477795], [8.267778, 3.322451, 7.135175], [6.193514, 0.272442, 6.6425], [8.33729, 5.932286, 6.441196], [6.098518, 2.81362, 5.740974], [8.333019, 1.118003, 5.404112]]}}, {"cell": "Σ7(21-30) tilt boundary with one Na", "site": "in place of one Ru, 0.3 Å from site 2, 10 neighbours at 2.61–2.94 Å and the next at 3.32", "energy_from_the_grain_eV": -1.209, "k_mesh": [4, 5, 2], "energy_eV": -513963.30179967603, "stress_GPa": [[-2.7287, -0.2737, 0.7827], [-0.2737, -1.871, 0.726], [0.7827, 0.726, -1.6371]], "total_site_moment_bohr_magnetons": 0.0, "start_made_by": "relaxation in the learned potential PET-OMat", "start_angstrom": {"symbols": ["Ru", "Ru", "Ru", "Ru", "Ru", "Ru", "Ru", "Ru", "Ru", "Ru", "Ru", "Ru", "Ru", "Ru", "Ru", "Ru", "Ru", "Ru", "Ru", "Ru", "Ru", "Ru", "Ru", "Ru", "Ru", "Ru", "Ru", "Ru", "Ru", "Ru", "Ru", "Ru", "Ru", "Ru", "Ru", "Ru", "Ru", "Ru", "Ru", "Ru", "Ru", "Ru", "Na", "Ru", "Ru", "Ru", "Ru", "Ru", "Ru", "Ru", "Ru", "Ru", "Ru", "Ru", "Ru", "Ru", "Ru", "Ru", "Ru", "Ru", "Ru", "Ru", "Ru", "Ru", "Ru", "Ru", "Ru", "Ru", "Ru", "Ru", "Ru", "Ru", "Ru", "Ru", "Ru", "Ru", "Ru", "Ru", "Ru", "Ru", "Ru", "Ru", "Ru", "Ru", "Ru", "Ru", "Ru", "Ru"], "cell": [[8.5232, 0.0, 0.0], [0.0, 7.153318, 0.0], [1.70464, 0.0, 19.963102]], "positions": [[2.81778, 2.482804, 15.376195], [4.839762, 0.803344, 15.730622], [2.835724, 4.830508, 16.424629], [4.947992, 3.34184, 16.61399], [2.761273, 0.293273, 17.118633], [4.935357, 5.957423, 17.45022], [2.791574, 2.821191, 18.056346], [4.925102, 1.323647, 18.329538], [2.817058, 5.425035, 18.943369], [4.941663, 3.873551, 19.203127], [2.805082, 0.809172, 19.817946], [3.238937, 6.437245, 0.150189], [1.104306, 3.364911, 0.7326], [3.231196, 1.821719, 1.027647], [1.113281, 5.923317, 1.627233], [3.257846, 4.415838, 1.86164], [1.12068, 1.289681, 2.521485], [3.263851, 6.937057, 2.865764], [1.090511, 3.921802, 3.259568], [3.275291, 2.398249, 3.57508], [1.139525, 6.444448, 4.270359], [3.210899, 4.807145, 4.523275], [1.841802, 6.035315, 14.607174], [4.096968, 4.355511, 14.246175], [1.850375, 1.214105, 13.557647], [3.983466, 6.881853, 13.367254], [1.91402, 3.820112, 12.876172], [4.001937, 2.330128, 12.537132], [1.881698, 6.346909, 11.924622], [4.011435, 4.843234, 11.659436], [1.856013, 1.794456, 11.025182], [3.996102, 0.239847, 10.772352], [1.872331, 4.316266, 10.172631], [3.997357, 2.790678, 9.868255], [1.863927, 6.850746, 9.274817], [4.018723, 5.32771, 9.016231], [1.855102, 2.255189, 8.409288], [3.969993, 0.763945, 8.104395], [1.880582, 4.828615, 7.55726], [3.979702, 3.289924, 7.17766], [1.868174, 0.190692, 6.673704], [4.042295, 5.852337, 6.457424], [1.623144, 2.780643, 5.610685], [4.021695, 1.068444, 5.388863], [7.079462, 2.481611, 15.378338], [9.102724, 0.802787, 15.729992], [7.096794, 4.82984, 16.425964], [9.209416, 3.341777, 16.613565], [7.023317, 0.291812, 17.117464], [9.19683, 5.956862, 17.449567], [7.053801, 2.819701, 18.058506], [9.186097, 1.323604, 18.328932], [7.078797, 5.424027, 18.944063], [9.199975, 3.873068, 19.2033], [7.065447, 0.806936, 19.819929], [7.499758, 6.436232, 0.147789], [5.369257, 3.356388, 0.74445], [7.491205, 1.817902, 1.031106], [5.377763, 5.921329, 1.637014], [7.49134, 4.416592, 1.867369], [5.38478, 1.27131, 2.511063], [7.527454, 6.933615, 2.853611], [5.358793, 3.891302, 3.339064], [7.500544, 2.393144, 3.578927], [5.427854, 6.432624, 4.270787], [7.474263, 4.719348, 4.554789], [6.101962, 6.035451, 14.60913], [8.358505, 4.354511, 14.247421], [6.11166, 1.214521, 13.56091], [8.246212, 6.880137, 13.369169], [6.175483, 3.818257, 12.876962], [8.266335, 2.328743, 12.539955], [6.14285, 6.345227, 11.928287], [8.272992, 4.841704, 11.660637], [6.116854, 1.78601, 11.039616], [8.257546, 0.237763, 10.777463], [6.13027, 4.315516, 10.180056], [8.247472, 2.784587, 9.870293], [6.123805, 6.874109, 9.276871], [8.256449, 5.320052, 9.018154], [6.102815, 2.247985, 8.381424], [8.251441, 0.760012, 8.117057], [6.120984, 4.783331, 7.52579], [8.156099, 3.270337, 7.213229], [6.121959, 0.208967, 6.700615], [8.298232, 5.833465, 6.481201], [6.065592, 2.82136, 5.736836], [8.136202, 0.999649, 5.455146]]}, "relaxed_by_dft_angstrom": {"symbols": ["Ru", "Ru", "Ru", "Ru", "Ru", "Ru", "Ru", "Ru", "Ru", "Ru", "Ru", "Ru", "Ru", "Ru", "Ru", "Ru", "Ru", "Ru", "Ru", "Ru", "Ru", "Ru", "Ru", "Ru", "Ru", "Ru", "Ru", "Ru", "Ru", "Ru", "Ru", "Ru", "Ru", "Ru", "Ru", "Ru", "Ru", "Ru", "Ru", "Ru", "Ru", "Ru", "Na", "Ru", "Ru", "Ru", "Ru", "Ru", "Ru", "Ru", "Ru", "Ru", "Ru", "Ru", "Ru", "Ru", "Ru", "Ru", "Ru", "Ru", "Ru", "Ru", "Ru", "Ru", "Ru", "Ru", "Ru", "Ru", "Ru", "Ru", "Ru", "Ru", "Ru", "Ru", "Ru", "Ru", "Ru", "Ru", "Ru", "Ru", "Ru", "Ru", "Ru", "Ru", "Ru", "Ru", "Ru", "Ru"], "cell": [[8.5232, 0.0, 0.0], [0.0, 7.153318, 0.0], [1.70464, 0.0, 19.963102]], "positions": [[2.816277, 2.477961, 15.378498], [4.844814, 0.803126, 15.729223], [2.844135, 4.82883, 16.426985], [4.948751, 3.339257, 16.611127], [2.762604, 0.28784, 17.117702], [4.937393, 5.953907, 17.445716], [2.794067, 2.819269, 18.056471], [4.927881, 1.319762, 18.325533], [2.821116, 5.423411, 18.94553], [4.94464, 3.871673, 19.206399], [2.807369, 0.80971, 19.813816], [3.245444, 6.434256, 0.152122], [1.112663, 3.36173, 0.735625], [3.231018, 1.820946, 1.02662], [1.116719, 5.913323, 1.633154], [3.25891, 4.413725, 1.86659], [1.129795, 1.28372, 2.506118], [3.262668, 6.93371, 2.852618], [1.089075, 3.920832, 3.263198], [3.292756, 2.383074, 3.572653], [1.156386, 6.450126, 4.277638], [3.219508, 4.795199, 4.538104], [1.843542, 6.031863, 14.606106], [4.095477, 4.357418, 14.247352], [1.842901, 1.214794, 13.55674], [3.984694, 6.882378, 13.368476], [1.914237, 3.821306, 12.880926], [4.000103, 2.333439, 12.544887], [1.881163, 6.346618, 11.926166], [4.004917, 4.848564, 11.659659], [1.850965, 1.796682, 11.024682], [3.9951, 0.242175, 10.771818], [1.868176, 4.315863, 10.166251], [3.990708, 2.791071, 9.862967], [1.864887, 6.857126, 9.265091], [4.016373, 5.338615, 9.015342], [1.846257, 2.26498, 8.411353], [3.968169, 0.773665, 8.109688], [1.882326, 4.820202, 7.55706], [3.973214, 3.289118, 7.185538], [1.857332, 0.207356, 6.671463], [4.044948, 5.869812, 6.45748], [1.60072, 2.766797, 5.595563], [4.004777, 1.08582, 5.413139], [7.075756, 2.477687, 15.381364], [9.10803, 0.803543, 15.727812], [7.104371, 4.829111, 16.427679], [9.208537, 3.338658, 16.611161], [7.026316, 0.286671, 17.114202], [9.198337, 5.951957, 17.445031], [7.054921, 2.817121, 18.06106], [9.188184, 1.320609, 18.325247], [7.083741, 5.422437, 18.947243], [9.203794, 3.869127, 19.203329], [7.067391, 0.805285, 19.818586], [7.50652, 6.434507, 0.149321], [5.37552, 3.350327, 0.746839], [7.495392, 1.816346, 1.02903], [5.380811, 5.915652, 1.637748], [7.493202, 4.412196, 1.868677], [5.391365, 1.262843, 2.491785], [7.5298, 6.932351, 2.853149], [5.362735, 3.888528, 3.341888], [7.513673, 2.386908, 3.573736], [5.417357, 6.444858, 4.270589], [7.488589, 4.719392, 4.546949], [6.104785, 6.032342, 14.607625], [8.356627, 4.354423, 14.247297], [6.10692, 1.214351, 13.56085], [8.247759, 6.878404, 13.369597], [6.174907, 3.820778, 12.879303], [8.263083, 2.330859, 12.54189], [6.143614, 6.343367, 11.925427], [8.271237, 4.84497, 11.658744], [6.110871, 1.789876, 11.042724], [8.258921, 0.241803, 10.778293], [6.126659, 4.315558, 10.1787], [8.246204, 2.784162, 9.871082], [6.123442, 6.880342, 9.280343], [8.254103, 5.324168, 9.011324], [6.096366, 2.249521, 8.382413], [8.249291, 0.764063, 8.12401], [6.112036, 4.787276, 7.530378], [8.145191, 3.269846, 7.225851], [6.116724, 0.226031, 6.696116], [8.301425, 5.826899, 6.481191], [6.057577, 2.843656, 5.733417], [8.11186, 0.993509, 5.457437]]}}, {"cell": "Σ7(21-30) tilt boundary with one Na", "site": "in place of one Ru, 0.1 Å from site 3, 11 neighbours at 2.41–3.12 Å and the next at 3.47", "energy_from_the_grain_eV": -0.43, "k_mesh": [4, 5, 2], "energy_eV": -513962.5429151537, "stress_GPa": [[-2.8926, -0.1315, -0.4858], [-0.1315, -2.0022, 0.0729], [-0.4858, 0.0729, -0.9829]], "total_site_moment_bohr_magnetons": 0.0, "start_made_by": "relaxation in the learned potential PET-OMat", "start_angstrom": {"symbols": ["Ru", "Ru", "Ru", "Ru", "Ru", "Ru", "Ru", "Ru", "Ru", "Ru", "Ru", "Ru", "Ru", "Ru", "Ru", "Ru", "Ru", "Ru", "Ru", "Ru", "Ru", "Ru", "Ru", "Ru", "Ru", "Ru", "Ru", "Ru", "Ru", "Ru", "Ru", "Ru", "Ru", "Ru", "Ru", "Ru", "Ru", "Ru", "Ru", "Ru", "Ru", "Ru", "Ru", "Ru", "Ru", "Ru", "Ru", "Ru", "Ru", "Ru", "Ru", "Ru", "Ru", "Ru", "Ru", "Ru", "Ru", "Ru", "Ru", "Ru", "Ru", "Ru", "Ru", "Ru", "Ru", "Na", "Ru", "Ru", "Ru", "Ru", "Ru", "Ru", "Ru", "Ru", "Ru", "Ru", "Ru", "Ru", "Ru", "Ru", "Ru", "Ru", "Ru", "Ru", "Ru", "Ru", "Ru", "Ru"], "cell": [[8.5232, 0.0, 0.0], [0.0, 7.153318, 0.0], [1.70464, 0.0, 19.963102]], "positions": [[2.781472, 2.479488, 15.392108], [4.808749, 0.781329, 15.716734], [2.783987, 4.810794, 16.427312], [4.901558, 3.317981, 16.625259], [2.711951, 0.271973, 17.11221], [4.879294, 5.933372, 17.450287], [2.732406, 2.794101, 18.072756], [4.862352, 1.291037, 18.327229], [2.750914, 5.395793, 18.950382], [4.870141, 3.850107, 19.211333], [2.734348, 0.772254, 19.818564], [3.165273, 6.394257, 0.159785], [1.034334, 3.329088, 0.7576], [3.145102, 1.78674, 1.016436], [1.026472, 5.876729, 1.660978], [3.155919, 4.373369, 1.903985], [1.028755, 1.257221, 2.519975], [3.191375, 6.910309, 2.827921], [1.040531, 3.861939, 3.35784], [3.125736, 2.346827, 3.578925], [1.162582, 6.425942, 4.265677], [3.143342, 4.701281, 4.595774], [1.884679, 6.05293, 14.591155], [4.120077, 4.352376, 14.259753], [1.888, 1.230231, 13.554493], [4.028652, 6.88953, 13.35432], [1.957398, 3.840926, 12.871149], [4.052265, 2.349264, 12.523964], [1.935912, 6.364953, 11.909736], [4.067858, 4.859462, 11.651175], [1.918475, 1.808988, 11.031541], [4.061109, 0.259773, 10.762633], [1.940804, 4.340874, 10.164032], [4.06079, 2.814792, 9.861738], [1.938296, 6.8983, 9.264927], [4.07509, 5.350997, 8.994848], [1.936463, 2.293652, 8.375438], [4.061165, 0.788343, 8.11605], [1.952962, 4.805508, 7.507727], [4.044686, 3.321192, 7.143228], [1.970619, 0.278537, 6.67042], [4.104835, 5.924422, 6.447241], [1.84113, 2.826904, 5.769971], [4.055401, 1.144786, 5.442653], [7.045165, 2.478434, 15.389359], [9.073033, 0.781694, 15.719168], [7.046263, 4.810173, 16.425578], [9.16369, 3.320057, 16.629505], [6.97306, 0.271135, 17.107052], [9.141725, 5.933039, 17.450034], [6.995374, 2.793516, 18.069927], [9.124808, 1.291315, 18.329989], [7.012137, 5.394597, 18.944391], [9.135499, 3.848237, 19.228147], [6.989334, 0.772625, 19.811833], [7.428288, 6.399816, 0.153923], [5.282619, 3.330707, 0.744958], [7.411229, 1.780655, 1.015367], [5.302872, 5.861426, 1.656475], [7.429267, 4.3566, 1.877722], [5.268517, 1.256346, 2.480878], [7.442978, 6.971023, 2.816591], [5.229481, 3.836004, 3.331773], [7.353659, 2.332503, 3.574568], [5.278541, 6.438484, 4.214828], [7.349215, 4.829908, 4.66275], [6.145802, 6.052716, 14.58936], [8.381531, 4.353487, 14.261137], [6.147758, 1.230003, 13.552388], [8.289883, 6.889906, 13.354697], [6.21849, 3.840939, 12.867233], [8.313981, 2.34912, 12.527373], [6.197492, 6.364025, 11.907393], [8.33052, 4.86058, 11.653102], [6.179239, 1.807885, 11.028049], [8.31976, 0.263821, 10.765244], [6.196909, 4.338621, 10.162933], [8.320963, 2.814521, 9.868015], [6.197141, 6.887881, 9.252831], [8.343042, 5.344723, 9.005228], [6.187998, 2.285508, 8.375988], [8.32124, 0.787773, 8.10612], [6.207388, 4.802233, 7.507979], [8.293749, 3.322755, 7.202731], [6.211967, 0.257535, 6.645116], [8.404189, 5.975508, 6.514629], [6.153933, 2.698511, 5.71187], [8.375901, 1.128342, 5.424138]]}, "relaxed_by_dft_angstrom": {"symbols": ["Ru", "Ru", "Ru", "Ru", "Ru", "Ru", "Ru", "Ru", "Ru", "Ru", "Ru", "Ru", "Ru", "Ru", "Ru", "Ru", "Ru", "Ru", "Ru", "Ru", "Ru", "Ru", "Ru", "Ru", "Ru", "Ru", "Ru", "Ru", "Ru", "Ru", "Ru", "Ru", "Ru", "Ru", "Ru", "Ru", "Ru", "Ru", "Ru", "Ru", "Ru", "Ru", "Ru", "Ru", "Ru", "Ru", "Ru", "Ru", "Ru", "Ru", "Ru", "Ru", "Ru", "Ru", "Ru", "Ru", "Ru", "Ru", "Ru", "Ru", "Ru", "Ru", "Ru", "Ru", "Ru", "Na", "Ru", "Ru", "Ru", "Ru", "Ru", "Ru", "Ru", "Ru", "Ru", "Ru", "Ru", "Ru", "Ru", "Ru", "Ru", "Ru", "Ru", "Ru", "Ru", "Ru", "Ru", "Ru"], "cell": [[8.5232, 0.0, 0.0], [0.0, 7.153318, 0.0], [1.70464, 0.0, 19.963102]], "positions": [[2.777983, 2.479402, 15.396523], [4.810679, 0.781896, 15.717855], [2.790613, 4.812126, 16.4289], [4.902658, 3.318394, 16.623307], [2.717057, 0.275908, 17.116643], [4.883862, 5.935382, 17.450342], [2.736188, 2.795601, 18.076567], [4.868077, 1.295414, 18.326711], [2.759354, 5.397564, 18.951811], [4.877562, 3.85093, 19.213922], [2.743805, 0.772206, 19.819373], [3.174498, 6.395081, 0.15712], [1.037568, 3.332611, 0.756419], [3.150846, 1.789643, 1.02288], [1.038255, 5.874047, 1.659118], [3.163053, 4.380298, 1.896044], [1.031979, 1.257354, 2.53672], [3.204525, 6.906573, 2.832613], [1.067061, 3.859642, 3.352403], [3.143205, 2.347888, 3.587561], [1.17351, 6.419823, 4.273214], [3.155803, 4.7001, 4.59904], [1.882034, 6.04629, 14.590438], [4.120739, 4.3486, 14.258197], [1.88913, 1.225375, 13.555472], [4.025843, 6.883846, 13.355304], [1.951661, 3.840685, 12.873091], [4.046685, 2.349026, 12.521314], [1.929665, 6.36359, 11.906412], [4.062109, 4.857924, 11.64926], [1.907485, 1.807284, 11.033307], [4.056677, 0.259799, 10.762558], [1.932557, 4.339291, 10.163782], [4.053159, 2.8126, 9.862553], [1.930432, 6.892972, 9.264807], [4.064276, 5.346306, 8.996341], [1.928464, 2.292397, 8.376509], [4.052083, 0.786308, 8.117585], [1.940227, 4.803071, 7.513223], [4.031943, 3.324669, 7.144353], [1.961845, 0.278324, 6.671334], [4.106144, 5.912239, 6.455719], [1.826639, 2.837963, 5.772725], [4.034002, 1.134454, 5.456514], [7.044665, 2.476551, 15.390339], [9.077111, 0.784122, 15.719048], [7.047767, 4.810111, 16.425414], [9.165346, 3.321008, 16.626926], [6.977713, 0.274646, 17.107316], [9.146333, 5.935773, 17.442174], [6.999098, 2.794509, 18.071669], [9.129582, 1.295586, 18.330884], [7.020086, 5.395384, 18.942341], [9.140298, 3.853028, 19.22828], [6.995036, 0.771537, 19.808789], [7.438007, 6.399404, 0.153362], [5.29327, 3.329669, 0.748129], [7.4226, 1.786404, 1.016943], [5.310576, 5.861477, 1.650943], [7.434558, 4.357907, 1.874178], [5.286768, 1.252669, 2.474223], [7.449181, 6.960058, 2.805241], [5.234782, 3.849446, 3.34402], [7.346776, 2.334652, 3.57726], [5.293313, 6.439489, 4.221789], [7.386011, 4.821137, 4.647292], [6.145545, 6.050968, 14.587652], [8.379525, 4.353161, 14.258802], [6.141532, 1.228796, 13.551073], [8.28728, 6.889942, 13.353535], [6.213969, 3.840422, 12.866682], [8.309995, 2.3482, 12.533411], [6.192605, 6.363474, 11.90642], [8.322269, 4.862048, 11.652322], [6.173559, 1.805614, 11.028102], [8.314181, 0.263087, 10.764528], [6.187954, 4.336978, 10.158388], [8.314779, 2.814307, 9.866333], [6.18697, 6.885341, 9.25018], [8.332502, 5.343244, 8.998465], [6.176565, 2.284177, 8.368481], [8.306616, 0.792534, 8.096559], [6.19614, 4.805195, 7.51801], [8.286782, 3.316032, 7.222505], [6.200064, 0.256508, 6.638103], [8.394564, 5.981857, 6.498935], [6.137028, 2.720113, 5.695486], [8.367647, 1.135893, 5.419219]]}}, {"cell": "clean (11-22) twin boundary", "k_mesh": [5, 5, 2], "energy_eV": -471251.61963105586, "stress_GPa": [[1.8758, 0.0, -0.0], [0.0, 1.0378, 0.0626], [-0.0, 0.0626, -0.0302]], "total_site_moment_bohr_magnetons": 0.0, "start_made_by": "relaxation in the learned potential PET-OMat", "start_angstrom": {"symbols": ["Ru", "Ru", "Ru", "Ru", "Ru", "Ru", "Ru", "Ru", "Ru", "Ru", "Ru", "Ru", "Ru", "Ru", "Ru", "Ru", "Ru", "Ru", "Ru", "Ru", "Ru", "Ru", "Ru", "Ru", "Ru", "Ru", "Ru", "Ru", "Ru", "Ru", "Ru", "Ru", "Ru", "Ru", "Ru", "Ru", "Ru", "Ru", "Ru", "Ru", "Ru", "Ru", "Ru", "Ru", "Ru", "Ru", "Ru", "Ru", "Ru", "Ru", "Ru", "Ru", "Ru", "Ru", "Ru", "Ru", "Ru", "Ru", "Ru", "Ru", "Ru", "Ru", "Ru", "Ru", "Ru", "Ru", "Ru", "Ru", "Ru", "Ru", "Ru", "Ru", "Ru", "Ru", "Ru", "Ru", "Ru", "Ru", "Ru", "Ru"], "cell": [[4.682946, 5.046903, -0.0], [-4.682946, 5.046903, -0.0], [0.0, -1.429956, 23.09771]], "positions": [[1.936356, 5.600171, 18.012226], [-1.932537, 3.076719, 18.012226], [-0.398132, -0.16113, 19.093845], [0.40195, 2.362321, 19.093845], [1.94678, 4.169196, 20.263036], [-1.942961, 1.645745, 20.263036], [-0.384989, 3.447389, 21.38852], [0.388808, 0.923937, 21.38852], [-2.73082, 2.715819, 22.542495], [2.734638, 5.239271, 22.542495], [-0.389347, 8.474634, 0.574299], [0.393165, 5.951182, 0.574299], [1.956483, 2.696162, 1.728274], [-1.952665, 5.219613, 1.728274], [-0.394693, 7.021257, 2.853759], [-4.284434, 4.497806, 2.853759], [-2.739604, 6.30468, 4.02295], [2.743423, 3.781229, 4.02295], [-0.405117, 5.590282, 5.104569], [0.408935, 8.113734, 5.104569], [-0.401537, 6.307587, 16.762403], [0.405355, 3.784136, 16.762403], [1.936608, 5.595296, 15.511534], [2.750156, 3.071845, 15.511534], [-0.398147, 4.881123, 14.43096], [0.401965, 2.357672, 14.43096], [1.9464, 4.161735, 13.259635], [-1.942581, 1.638284, 13.259635], [-0.386938, 3.440941, 12.138965], [0.390757, 5.964393, 12.138965], [1.954535, 2.702609, 10.977829], [2.73223, 5.22606, 10.977829], [-0.395073, 1.981815, 9.85716], [0.398891, 4.505266, 9.85716], [1.943326, 6.30933, 8.685835], [2.743438, 3.785878, 8.685835], [-0.404865, 5.595157, 7.605261], [0.408683, 3.071705, 7.605261], [1.939936, 4.882866, 6.354392], [-1.936118, 7.406317, 6.354392], [-2.74659, 5.600171, 18.012226], [2.750408, 3.076719, 18.012226], [-0.398132, 4.885773, 19.093845], [0.40195, 7.409224, 19.093845], [-2.736166, 4.169196, 20.263036], [-1.942961, 6.692647, 20.263036], [4.297956, 3.447389, 21.38852], [0.388808, 5.97084, 21.38852], [1.952126, 2.715819, 22.542495], [-1.948308, 5.239271, 22.542495], [-0.389347, 3.427731, 0.574299], [0.393165, 0.904279, 0.574299], [1.956483, 7.743064, 1.728274], [2.730281, 5.219613, 1.728274], [-0.394693, 1.974354, 2.853759], [0.398511, 4.497806, 2.853759], [1.943341, 6.30468, 4.02295], [-1.939523, 3.781229, 4.02295], [-0.405117, 0.54338, 5.104569], [0.408935, 3.066831, 5.104569], [-0.401537, 1.260684, 16.762403], [-4.277591, 3.784136, 16.762403], [-2.746338, 5.595296, 15.511534], [-1.93279, 3.071845, 15.511534], [-0.398147, -0.16578, 14.43096], [0.401965, 7.404574, 14.43096], [-2.736546, 4.161735, 13.259635], [-1.942581, 6.685187, 13.259635], [-0.386938, 8.487844, 12.138965], [0.390757, 0.91749, 12.138965], [-2.728411, 2.702609, 10.977829], [-1.950716, 5.22606, 10.977829], [-0.395073, 7.028718, 9.85716], [-4.284054, 4.505266, 9.85716], [-2.73962, 6.30933, 8.685835], [-1.939508, 3.785878, 8.685835], [-0.404865, 0.548254, 7.605261], [0.408683, 8.118608, 7.605261], [-2.743009, 4.882866, 6.354392], [-1.936118, 2.359414, 6.354392]]}, "relaxed_by_dft_angstrom": {"symbols": ["Ru", "Ru", "Ru", "Ru", "Ru", "Ru", "Ru", "Ru", "Ru", "Ru", "Ru", "Ru", "Ru", "Ru", "Ru", "Ru", "Ru", "Ru", "Ru", "Ru", "Ru", "Ru", "Ru", "Ru", "Ru", "Ru", "Ru", "Ru", "Ru", "Ru", "Ru", "Ru", "Ru", "Ru", "Ru", "Ru", "Ru", "Ru", "Ru", "Ru", "Ru", "Ru", "Ru", "Ru", "Ru", "Ru", "Ru", "Ru", "Ru", "Ru", "Ru", "Ru", "Ru", "Ru", "Ru", "Ru", "Ru", "Ru", "Ru", "Ru", "Ru", "Ru", "Ru", "Ru", "Ru", "Ru", "Ru", "Ru", "Ru", "Ru", "Ru", "Ru", "Ru", "Ru", "Ru", "Ru", "Ru", "Ru", "Ru", "Ru"], "cell": [[4.682946, 5.046903, 0.0], [-4.682946, 5.046903, 0.0], [0.0, -1.429956, 23.09771]], "positions": [[1.939258, 5.599033, 18.01309], [-1.93544, 3.075581, 18.01309], [-0.406529, -0.155664, 19.085657], [0.410347, 2.367787, 19.085657], [1.948109, 4.169616, 20.267463], [-1.94429, 1.646165, 20.267463], [-0.388038, 3.449269, 21.385978], [0.391856, 0.925818, 21.385978], [-2.73107, 2.711311, 22.546359], [2.734889, 5.234763, 22.546359], [-0.389597, 8.479142, 0.570435], [0.393416, 5.95569, 0.570435], [1.953435, 2.694281, 1.730817], [-1.949617, 5.217732, 1.730817], [-0.393364, 7.020837, 2.849332], [-4.285763, 4.497385, 2.849332], [-2.748002, 6.299214, 4.031138], [2.75182, 3.775763, 4.031138], [-0.402215, 5.59142, 5.103704], [0.406033, 8.114872, 5.103704], [-0.407131, 6.328487, 16.761617], [0.41095, 3.805036, 16.761617], [1.941139, 5.592477, 15.512982], [2.745625, 3.069026, 15.512982], [-0.407214, 4.881771, 14.439165], [0.411032, 2.35832, 14.439165], [1.949992, 4.158378, 13.253565], [-1.946174, 1.634926, 13.253565], [-0.389799, 3.446224, 12.144681], [0.393618, 5.969675, 12.144681], [1.951674, 2.697327, 10.972114], [2.735091, 5.220778, 10.972114], [-0.391481, 1.985172, 9.86323], [0.395299, 4.508624, 9.86323], [1.934259, 6.308682, 8.67763], [2.752505, 3.78523, 8.67763], [-0.400334, 5.597976, 7.603812], [0.404152, 3.074524, 7.603812], [1.934342, 4.861966, 6.355178], [-1.930523, 7.385417, 6.355178], [-2.743688, 5.599033, 18.01309], [2.747506, 3.075581, 18.01309], [-0.406529, 4.891239, 19.085657], [0.410347, 7.41469, 19.085657], [-2.734837, 4.169616, 20.267463], [-1.94429, 6.693068, 20.267463], [4.294908, 3.449269, 21.385978], [0.391856, 5.972721, 21.385978], [1.951876, 2.711311, 22.546359], [-1.948057, 5.234763, 22.546359], [-0.389597, 3.432239, 0.570435], [0.393416, 0.908787, 0.570435], [1.953435, 7.741184, 1.730817], [2.733329, 5.217732, 1.730817], [-0.393364, 1.973934, 2.849332], [0.397183, 4.497385, 2.849332], [1.934944, 6.299214, 4.031138], [-1.931126, 3.775763, 4.031138], [-0.402215, 0.544517, 5.103704], [0.406033, 3.067969, 5.103704], [-0.407131, 1.281584, 16.761617], [-4.271996, 3.805036, 16.761617], [-2.741807, 5.592477, 15.512982], [-1.937321, 3.069026, 15.512982], [-0.407214, -0.165132, 14.439165], [0.411032, 7.405223, 14.439165], [-2.732954, 4.158378, 13.253565], [-1.946174, 6.681829, 13.253565], [-0.389799, 8.493127, 12.144681], [0.393618, 0.922772, 12.144681], [-2.731272, 2.697327, 10.972114], [-1.947855, 5.220778, 10.972114], [-0.391481, 7.032075, 9.86323], [-4.287647, 4.508624, 9.86323], [-2.748687, 6.308682, 8.67763], [-1.930441, 3.78523, 8.67763], [-0.400334, 0.551073, 7.603812], [0.404152, 8.121427, 7.603812], [-2.748604, 4.861966, 6.355178], [-1.930523, 2.338514, 6.355178]]}}, {"cell": "(11-22) twin boundary with one Na", "site": "in place of one Ru, 0.1 Å from site 3, with like sites only 2.65 Å apart, 12 neighbours at 2.66–2.80 Å and the next at 3.72", "energy_from_the_grain_eV": -0.495, "k_mesh": [5, 5, 2], "energy_eV": -466846.885921558, "stress_GPa": [[0.858, -0.2617, 0.0091], [-0.2617, -0.0664, 0.0703], [0.0091, 0.0703, -0.8562]], "total_site_moment_bohr_magnetons": 0.0, "start_made_by": "relaxation in the learned potential PET-OMat", "start_angstrom": {"symbols": ["Ru", "Ru", "Ru", "Ru", "Ru", "Ru", "Ru", "Ru", "Ru", "Ru", "Ru", "Ru", "Ru", "Ru", "Ru", "Ru", "Ru", "Ru", "Ru", "Ru", "Ru", "Ru", "Ru", "Ru", "Ru", "Ru", "Ru", "Ru", "Ru", "Ru", "Ru", "Ru", "Ru", "Ru", "Ru", "Ru", "Ru", "Ru", "Ru", "Ru", "Ru", "Ru", "Ru", "Ru", "Ru", "Ru", "Ru", "Ru", "Ru", "Ru", "Ru", "Ru", "Ru", "Ru", "Ru", "Ru", "Ru", "Ru", "Ru", "Ru", "Ru", "Na", "Ru", "Ru", "Ru", "Ru", "Ru", "Ru", "Ru", "Ru", "Ru", "Ru", "Ru", "Ru", "Ru", "Ru", "Ru", "Ru", "Ru", "Ru"], "cell": [[4.682946, 5.046903, 0.0], [-4.682946, 5.046903, 0.0], [0.0, -1.429956, 23.09771]], "positions": [[1.948693, 5.610611, 18.022923], [-1.876036, 3.079431, 18.042097], [-0.414781, -0.131038, 19.134506], [0.420247, 2.360934, 19.089722], [1.948556, 4.175327, 20.28167], [-1.942489, 1.653326, 20.286253], [-0.384392, 3.453637, 21.403063], [0.39826, 0.932924, 21.408626], [-2.728522, 2.718408, 22.560422], [2.736342, 5.240576, 22.560522], [-0.387229, 8.482617, 0.583268], [0.397108, 5.959513, 0.582505], [1.95576, 2.698696, 1.740831], [-1.947187, 5.223128, 1.740439], [-0.39119, 7.025145, 2.857055], [-4.283537, 4.5015, 2.858056], [-2.745935, 6.303595, 4.037514], [2.754128, 3.78015, 4.037999], [-0.399026, 5.595469, 5.108794], [0.407698, 8.118598, 5.108687], [-0.431089, 6.242538, 16.765621], [0.42084, 3.79946, 16.765686], [1.952296, 5.602361, 15.513684], [2.704025, 3.054348, 15.519338], [-0.390858, 4.887656, 14.427669], [0.419209, 2.350397, 14.444625], [1.950109, 4.162964, 13.248883], [-1.945269, 1.640418, 13.244537], [-0.386231, 3.449326, 12.137307], [0.394235, 5.975885, 12.145124], [1.953356, 2.699569, 10.973168], [2.736414, 5.225547, 10.968426], [-0.3892, 1.989295, 9.860051], [0.398672, 4.510571, 9.861238], [1.936086, 6.312264, 8.678887], [2.754372, 3.78845, 8.678288], [-0.397843, 5.601108, 7.606526], [0.406621, 3.077738, 7.604841], [1.936965, 4.865487, 6.357957], [-1.92834, 7.387904, 6.35857], [-2.732899, 5.620988, 18.028228], [2.706291, 3.061285, 18.014731], [-0.390045, 4.898386, 19.107209], [0.415854, 7.38906, 19.14289], [-2.732962, 4.169035, 20.260847], [-1.938611, 6.699607, 20.284441], [4.29564, 3.458364, 21.407486], [0.392506, 5.98032, 21.395848], [1.953832, 2.714187, 22.554831], [-1.947582, 5.238333, 22.554195], [-0.387309, 3.437356, 0.583139], [0.39598, 0.912973, 0.582766], [1.955233, 7.746178, 1.739858], [2.734773, 5.222064, 1.739879], [-0.391512, 1.977957, 2.858032], [0.399416, 4.50092, 2.857623], [1.936978, 6.303372, 4.03802], [-1.929129, 3.780371, 4.038088], [-0.39936, 0.548509, 5.108396], [0.407603, 3.071821, 5.108815], [-0.38776, 1.314081, 16.766459], [-4.239328, 3.717674, 16.766623], [-2.731324, 5.615523, 15.506124], [-1.879343, 3.0722, 15.49445], [-0.415068, -0.142228, 14.400597], [0.416515, 7.377724, 14.391939], [-2.731237, 4.157217, 13.270001], [-1.940656, 6.686405, 13.245211], [-0.389056, 8.501563, 12.132745], [0.400006, 0.928558, 12.132444], [-2.728906, 2.703698, 10.967886], [-1.947553, 5.222955, 10.974468], [-0.389205, 7.034526, 9.860321], [-4.28538, 4.510895, 9.860844], [-2.746427, 6.311934, 8.677782], [-1.927816, 3.789288, 8.677802], [-0.397873, 0.554169, 7.605461], [0.406472, 8.124446, 7.604395], [-2.746131, 4.86544, 6.358745], [-1.928562, 2.341158, 6.358557]]}, "relaxed_by_dft_angstrom": {"symbols": ["Ru", "Ru", "Ru", "Ru", "Ru", "Ru", "Ru", "Ru", "Ru", "Ru", "Ru", "Ru", "Ru", "Ru", "Ru", "Ru", "Ru", "Ru", "Ru", "Ru", "Ru", "Ru", "Ru", "Ru", "Ru", "Ru", "Ru", "Ru", "Ru", "Ru", "Ru", "Ru", "Ru", "Ru", "Ru", "Ru", "Ru", "Ru", "Ru", "Ru", "Ru", "Ru", "Ru", "Ru", "Ru", "Ru", "Ru", "Ru", "Ru", "Ru", "Ru", "Ru", "Ru", "Ru", "Ru", "Ru", "Ru", "Ru", "Ru", "Ru", "Ru", "Na", "Ru", "Ru", "Ru", "Ru", "Ru", "Ru", "Ru", "Ru", "Ru", "Ru", "Ru", "Ru", "Ru", "Ru", "Ru", "Ru", "Ru", "Ru"], "cell": [[4.682946, 5.046903, 0.0], [-4.682946, 5.046903, 0.0], [0.0, -1.429956, 23.09771]], "positions": [[1.957209, 5.609642, 18.013903], [-1.875669, 3.075818, 18.040206], [-0.413726, -0.128985, 19.137419], [0.417602, 2.353791, 19.07707], [1.949666, 4.171962, 20.277408], [-1.951519, 1.653084, 20.288631], [-0.386325, 3.451919, 21.402157], [0.400241, 0.928429, 21.409932], [-2.727749, 2.72318, 22.561262], [2.735904, 5.241487, 22.557768], [-0.387659, 8.484112, 0.585833], [0.39699, 5.961677, 0.586618], [1.954209, 2.701552, 1.739066], [-1.94909, 5.225884, 1.740509], [-0.391132, 7.026888, 2.856648], [-4.284245, 4.502628, 2.85861], [-2.747103, 6.301534, 4.035693], [2.752496, 3.78018, 4.03827], [-0.400007, 5.595648, 5.111491], [0.406568, 8.119323, 5.108995], [-0.430125, 6.243503, 16.766346], [0.415626, 3.806196, 16.766134], [1.960454, 5.602094, 15.521728], [2.706745, 3.05764, 15.516497], [-0.386695, 4.884717, 14.426789], [0.419257, 2.344632, 14.457648], [1.951618, 4.158993, 13.251988], [-1.951809, 1.63942, 13.241371], [-0.388122, 3.447162, 12.138294], [0.394298, 5.971984, 12.153853], [1.952418, 2.6958, 10.974948], [2.735194, 5.227669, 10.969719], [-0.390672, 1.990689, 9.858414], [0.399741, 4.513607, 9.85886], [1.935151, 6.309878, 8.680363], [2.755384, 3.790185, 8.67984], [-0.399924, 5.601072, 7.606802], [0.405063, 3.078226, 7.605102], [1.937211, 4.867022, 6.35809], [-1.930382, 7.390721, 6.35852], [-2.723926, 5.620769, 18.031417], [2.706732, 3.065011, 18.018314], [-0.38637, 4.895715, 19.108007], [0.407387, 7.389229, 19.140643], [-2.73343, 4.162432, 20.256394], [-1.936863, 6.699347, 20.284761], [4.297803, 3.459296, 21.403459], [0.391758, 5.976948, 21.38586], [1.951357, 2.711014, 22.554154], [-1.949281, 5.242877, 22.553282], [-0.38898, 3.438705, 0.585129], [0.395901, 0.908855, 0.578928], [1.954822, 7.744367, 1.737457], [2.735869, 5.224286, 1.739831], [-0.390592, 1.980338, 2.857445], [0.397989, 4.502132, 2.858107], [1.936496, 6.305381, 4.038423], [-1.928434, 3.782521, 4.038971], [-0.401632, 0.549815, 5.108226], [0.408514, 3.072001, 5.108321], [-0.375699, 1.310773, 16.767023], [-4.24571, 3.716085, 16.767571], [-2.72187, 5.613035, 15.503366], [-1.877188, 3.06778, 15.493745], [-0.412876, -0.138418, 14.397767], [0.409276, 7.380178, 14.395089], [-2.731422, 4.150386, 13.273716], [-1.937539, 6.687337, 13.245369], [-0.386668, 8.501316, 12.136239], [0.401741, 0.923752, 12.129589], [-2.728028, 2.709716, 10.966431], [-1.948324, 5.229389, 10.975274], [-0.389732, 7.037244, 9.858557], [-4.285697, 4.509194, 9.865027], [-2.747523, 6.314173, 8.678708], [-1.930422, 3.790249, 8.678141], [-0.398176, 0.554317, 7.603499], [0.406428, 8.124711, 7.605675], [-2.746293, 4.86665, 6.359769], [-1.929586, 2.344273, 6.357075]]}}, {"cell": "(11-22) twin boundary with one Na", "site": "in place of one Ru, 0.1 Å from site 1, with like sites only 2.50 Å apart, 11 neighbours at 2.54–2.81 Å and the next at 3.57", "energy_from_the_grain_eV": -0.357, "k_mesh": [5, 5, 2], "energy_eV": -466846.74639127124, "stress_GPa": [[1.0584, -0.0828, -0.1361], [-0.0828, 0.1592, 0.417], [-0.1361, 0.417, -0.9816]], "total_site_moment_bohr_magnetons": 0.0, "start_made_by": "relaxation in the learned potential PET-OMat", "start_angstrom": {"symbols": ["Ru", "Ru", "Ru", "Ru", "Ru", "Ru", "Ru", "Ru", "Ru", "Ru", "Ru", "Ru", "Ru", "Ru", "Ru", "Ru", "Ru", "Ru", "Ru", "Ru", "Ru", "Ru", "Ru", "Ru", "Ru", "Ru", "Ru", "Ru", "Ru", "Ru", "Ru", "Ru", "Ru", "Ru", "Ru", "Ru", "Ru", "Ru", "Ru", "Ru", "Ru", "Ru", "Ru", "Ru", "Ru", "Ru", "Ru", "Ru", "Ru", "Ru", "Ru", "Ru", "Ru", "Ru", "Ru", "Ru", "Ru", "Ru", "Ru", "Ru", "Ru", "Ru", "Ru", "Ru", "Ru", "Ru", "Ru", "Ru", "Ru", "Ru", "Ru", "Ru", "Ru", "Ru", "Ru", "Ru", "Na", "Ru", "Ru", "Ru"], "cell": [[4.682946, 5.046903, 0.0], [-4.682946, 5.046903, 0.0], [0.0, -1.429956, 23.09771]], "positions": [[1.942249, 5.603761, 18.020422], [-1.930598, 3.080696, 18.019593], [-0.403184, -0.149683, 19.091205], [0.413636, 2.373151, 19.089916], [1.949915, 4.177, 20.270445], [-1.941925, 1.654188, 20.269968], [-0.387394, 3.458908, 21.387025], [0.392526, 0.934569, 21.387513], [-2.729939, 2.721025, 22.545479], [2.735339, 5.244552, 22.545919], [-0.391573, 8.49, 0.566392], [0.391814, 5.967282, 0.57035], [1.952226, 2.709163, 1.727718], [-1.950198, 5.231752, 1.728129], [-0.391579, 7.035563, 2.851438], [-4.285685, 4.505232, 2.831652], [-2.753202, 6.310011, 4.033612], [2.740794, 3.78405, 4.028499], [-0.410018, 5.610773, 5.098554], [0.40524, 8.148343, 5.119471], [-0.401438, 6.328454, 16.770943], [0.416549, 3.803518, 16.770104], [1.949382, 5.584893, 15.523962], [2.75208, 3.063108, 15.523969], [-0.400121, 4.875776, 14.45213], [0.418607, 2.352742, 14.452825], [1.960786, 4.150688, 13.26527], [-1.937761, 1.624102, 13.269551], [-0.376335, 3.432591, 12.15281], [0.402162, 5.957968, 12.160887], [1.95941, 2.682516, 10.992372], [2.752839, 5.216753, 10.968134], [-0.387559, 2.007426, 9.917972], [0.406099, 4.502543, 9.884739], [1.911694, 6.305844, 8.713784], [2.738417, 3.738331, 8.716814], [-0.40366, 5.586943, 7.619601], [0.393231, 3.116936, 7.588556], [1.894249, 4.877583, 6.312713], [-1.926706, 7.40179, 6.388906], [-2.740687, 5.603994, 18.020105], [2.752686, 3.0809, 18.019773], [-0.403315, 4.896889, 19.09168], [0.413233, 7.41946, 19.089811], [-2.733678, 4.177087, 20.270227], [-1.942355, 6.700523, 20.270366], [4.295492, 3.457551, 21.386828], [0.393401, 5.981532, 21.387669], [1.950776, 2.72135, 22.54652], [-1.94837, 5.2447, 22.545058], [-0.391158, 3.444736, 0.567646], [0.392667, 0.920839, 0.566092], [1.948916, 7.758497, 1.726017], [2.729137, 5.228179, 1.725708], [-0.389846, 1.981976, 2.842057], [0.394286, 4.509541, 2.845199], [1.931064, 6.308017, 4.031699], [-1.933514, 3.785998, 4.007965], [-0.394363, 0.552991, 5.027132], [0.384259, 3.079914, 5.111235], [-0.401451, 1.280973, 16.772589], [-4.266087, 3.804389, 16.771349], [-2.73283, 5.587112, 15.522812], [-1.929765, 3.062497, 15.522209], [-0.399843, -0.171153, 14.451641], [0.419571, 7.397183, 14.454314], [-2.72375, 4.149623, 13.270222], [-1.936333, 6.674812, 13.262316], [-0.382611, 8.482199, 12.16827], [0.403638, 0.907231, 12.168734], [-2.72016, 2.684229, 10.992835], [-1.938501, 5.20527, 10.996], [-0.38819, 7.020642, 9.866156], [-4.278681, 4.461895, 9.904553], [-2.69615, 6.314225, 8.719872], [-1.929237, 3.774139, 8.679743], [-0.356676, 0.537233, 7.572178], [0.444252, 8.066933, 7.631364], [-2.692816, 4.874312, 6.310163], [-1.956483, 2.35488, 6.318111]]}, "relaxed_by_dft_angstrom": {"symbols": ["Ru", "Ru", "Ru", "Ru", "Ru", "Ru", "Ru", "Ru", "Ru", "Ru", "Ru", "Ru", "Ru", "Ru", "Ru", "Ru", "Ru", "Ru", "Ru", "Ru", "Ru", "Ru", "Ru", "Ru", "Ru", "Ru", "Ru", "Ru", "Ru", "Ru", "Ru", "Ru", "Ru", "Ru", "Ru", "Ru", "Ru", "Ru", "Ru", "Ru", "Ru", "Ru", "Ru", "Ru", "Ru", "Ru", "Ru", "Ru", "Ru", "Ru", "Ru", "Ru", "Ru", "Ru", "Ru", "Ru", "Ru", "Ru", "Ru", "Ru", "Ru", "Ru", "Ru", "Ru", "Ru", "Ru", "Ru", "Ru", "Ru", "Ru", "Ru", "Ru", "Ru", "Ru", "Ru", "Ru", "Na", "Ru", "Ru", "Ru"], "cell": [[4.682946, 5.046903, 0.0], [-4.682946, 5.046903, 0.0], [0.0, -1.429956, 23.09771]], "positions": [[1.944074, 5.601557, 18.017812], [-1.931197, 3.079789, 18.021345], [-0.40409, -0.152224, 19.090529], [0.414839, 2.372387, 19.091047], [1.952299, 4.174963, 20.270808], [-1.943975, 1.652346, 20.269203], [-0.386092, 3.457457, 21.385847], [0.393916, 0.933086, 21.387831], [-2.730219, 2.720887, 22.546569], [2.736071, 5.243798, 22.54733], [-0.387612, 8.489337, 0.565752], [0.392477, 5.966126, 0.571002], [1.952996, 2.70873, 1.728244], [-1.946851, 5.232412, 1.726334], [-0.394178, 7.038374, 2.849336], [-4.284481, 4.504208, 2.836562], [-2.744223, 6.320323, 4.035867], [2.741793, 3.786255, 4.023774], [-0.407944, 5.607741, 5.10012], [0.406324, 8.140147, 5.122226], [-0.402398, 6.326094, 16.770564], [0.414626, 3.802738, 16.771783], [1.947732, 5.584848, 15.52356], [2.752649, 3.062609, 15.52224], [-0.400099, 4.871758, 14.457146], [0.415892, 2.352877, 14.453171], [1.958007, 4.148611, 13.268098], [-1.93851, 1.620688, 13.271214], [-0.375458, 3.435579, 12.13797], [0.401422, 5.957571, 12.159393], [1.956057, 2.68211, 10.99338], [2.748105, 5.225753, 10.968912], [-0.392549, 2.001989, 9.913775], [0.407703, 4.499737, 9.877495], [1.918894, 6.307382, 8.715563], [2.740456, 3.733949, 8.722652], [-0.401856, 5.581869, 7.611543], [0.390839, 3.115268, 7.577985], [1.911334, 4.88394, 6.318389], [-1.925605, 7.405685, 6.389646], [-2.740569, 5.600618, 18.018677], [2.75082, 3.077775, 18.018332], [-0.404072, 4.894179, 19.094152], [0.413951, 7.4163, 19.089292], [-2.732805, 4.17668, 20.271734], [-1.94341, 6.698175, 20.270642], [4.29701, 3.454881, 21.386087], [0.394845, 5.979501, 21.389366], [1.950057, 2.720698, 22.547682], [-1.946365, 5.243995, 22.544807], [-0.38966, 3.43956, 0.563386], [0.392956, 0.921374, 0.569602], [1.951383, 7.76394, 1.730187], [2.731248, 5.22336, 1.726542], [-0.388333, 1.979993, 2.849932], [0.396262, 4.510803, 2.845496], [1.931296, 6.312747, 4.032149], [-1.932841, 3.787212, 4.007339], [-0.395345, 0.549253, 5.024885], [0.386662, 3.085112, 5.114656], [-0.401333, 1.279747, 16.773059], [-4.267779, 3.800897, 16.773574], [-2.735762, 5.58742, 15.521663], [-1.931196, 3.064953, 15.521767], [-0.401461, -0.163565, 14.448159], [0.416938, 7.399055, 14.456745], [-2.727326, 4.151509, 13.270479], [-1.93691, 6.681157, 13.260104], [-0.384451, 8.479921, 12.17094], [0.401172, 0.904341, 12.16749], [-2.720601, 2.681617, 10.996348], [-1.943906, 5.204461, 10.995537], [-0.393252, 7.026286, 9.859284], [-4.280831, 4.463181, 9.902355], [-2.689848, 6.324282, 8.732004], [-1.942178, 3.788858, 8.674596], [-0.352956, 0.531048, 7.569134], [0.444094, 8.061223, 7.636029], [-2.705658, 4.873697, 6.302541], [-1.954117, 2.369143, 6.324788]]}}, {"cell": "(11-22) twin boundary with one Na", "site": "in place of one Ru, 0.0 Å from site 2, with like sites only 2.65 Å apart, 12 neighbours at 2.69–2.79 Å and the next at 3.71", "energy_from_the_grain_eV": -0.18, "k_mesh": [5, 5, 2], "energy_eV": -466846.568775907, "stress_GPa": [[1.1014, -0.005, -0.099], [-0.005, 0.0367, 0.2497], [-0.099, 0.2497, -1.045]], "total_site_moment_bohr_magnetons": 0.0, "start_made_by": "relaxation in the learned potential PET-OMat", "start_angstrom": {"symbols": ["Ru", "Ru", "Ru", "Ru", "Ru", "Ru", "Ru", "Ru", "Ru", "Ru", "Ru", "Ru", "Ru", "Ru", "Ru", "Ru", "Ru", "Ru", "Ru", "Ru", "Ru", "Ru", "Ru", "Ru", "Ru", "Ru", "Ru", "Ru", "Ru", "Ru", "Ru", "Ru", "Ru", "Ru", "Ru", "Ru", "Ru", "Ru", "Ru", "Ru", "Ru", "Ru", "Ru", "Ru", "Ru", "Ru", "Ru", "Ru", "Ru", "Ru", "Ru", "Ru", "Ru", "Ru", "Ru", "Ru", "Ru", "Ru", "Ru", "Ru", "Ru", "Ru", "Ru", "Ru", "Na", "Ru", "Ru", "Ru", "Ru", "Ru", "Ru", "Ru", "Ru", "Ru", "Ru", "Ru", "Ru", "Ru", "Ru", "Ru"], "cell": [[4.682946, 5.046903, 0.0], [-4.682946, 5.046903, 0.0], [0.0, -1.429956, 23.09771]], "positions": [[1.960945, 5.599167, 18.018107], [-1.928803, 3.088046, 18.028212], [-0.400004, -0.154516, 19.109687], [0.412364, 2.369332, 19.106366], [1.954854, 4.17054, 20.27809], [-1.936476, 1.653473, 20.279117], [-0.379923, 3.45191, 21.399475], [0.399241, 0.927364, 21.400696], [-2.723869, 2.713661, 22.556187], [2.742725, 5.237238, 22.555257], [-0.382506, 8.48206, 0.579505], [0.4003, 5.957966, 0.579573], [1.95959, 2.697817, 1.737529], [-1.943324, 5.220955, 1.737473], [-0.38784, 7.023968, 2.85462], [-4.279535, 4.500272, 2.853686], [-2.742874, 6.302947, 4.034247], [2.757028, 3.779621, 4.033775], [-0.39592, 5.595489, 5.104253], [0.411257, 8.11848, 5.104394], [-0.415717, 6.324323, 16.746855], [0.403876, 3.800335, 16.779403], [1.880658, 5.61181, 15.547035], [2.693873, 2.995701, 15.536967], [-0.411039, 4.885052, 14.434899], [0.427468, 2.407279, 14.422137], [1.923458, 4.149732, 13.236838], [-1.974292, 1.666755, 13.219602], [-0.394973, 3.445466, 12.153848], [0.390805, 5.96941, 12.134273], [1.955539, 2.705953, 10.959375], [2.739429, 5.219386, 10.983508], [-0.392593, 1.991129, 9.847054], [0.396831, 4.513392, 9.8584], [1.939204, 6.313187, 8.674428], [2.755804, 3.791717, 8.670805], [-0.396558, 5.602308, 7.601607], [0.408234, 3.080187, 7.598586], [1.939029, 4.866527, 6.353402], [-1.925472, 7.388306, 6.355666], [-2.746126, 5.607541, 18.036857], [2.776805, 3.082722, 18.017403], [-0.396035, 4.889672, 19.109521], [0.418606, 7.41435, 19.099988], [-2.726, 4.174659, 20.280626], [-1.934059, 6.695888, 20.279358], [4.302735, 3.449076, 21.403335], [0.400961, 5.973238, 21.400926], [1.95914, 2.714652, 22.555659], [-1.941125, 5.238926, 22.556837], [-0.383178, 3.434539, 0.580266], [0.400875, 0.911412, 0.580189], [1.959792, 7.744261, 1.737421], [2.739817, 5.220754, 1.737677], [-0.387409, 1.977302, 2.854075], [0.403288, 4.500943, 2.853482], [1.940393, 6.303043, 4.03363], [-1.925491, 3.779711, 4.034191], [-0.396268, 0.548273, 5.102905], [0.410315, 3.071791, 5.104481], [-0.38607, 1.298641, 16.848565], [-4.23641, 3.763689, 16.839616], [-2.695198, 5.569212, 15.550012], [-1.932984, 3.047714, 15.494745], [-0.409605, -0.160574, 14.482453], [0.398574, 7.363513, 14.458886], [-2.704639, 4.157737, 13.230978], [-1.957322, 6.680169, 13.255231], [-0.394578, 8.472867, 12.100166], [0.398008, 0.957089, 12.102591], [-2.733605, 2.703403, 10.956679], [-1.945607, 5.226758, 10.958224], [-0.3862, 7.042211, 9.862119], [-4.284061, 4.517045, 9.847773], [-2.745986, 6.31394, 8.669245], [-1.926034, 3.787933, 8.677029], [-0.397068, 0.55484, 7.59919], [0.408003, 8.124599, 7.599259], [-2.743342, 4.865606, 6.353975], [-1.926816, 2.341259, 6.353058]]}, "relaxed_by_dft_angstrom": {"symbols": ["Ru", "Ru", "Ru", "Ru", "Ru", "Ru", "Ru", "Ru", "Ru", "Ru", "Ru", "Ru", "Ru", "Ru", "Ru", "Ru", "Ru", "Ru", "Ru", "Ru", "Ru", "Ru", "Ru", "Ru", "Ru", "Ru", "Ru", "Ru", "Ru", "Ru", "Ru", "Ru", "Ru", "Ru", "Ru", "Ru", "Ru", "Ru", "Ru", "Ru", "Ru", "Ru", "Ru", "Ru", "Ru", "Ru", "Ru", "Ru", "Ru", "Ru", "Ru", "Ru", "Ru", "Ru", "Ru", "Ru", "Ru", "Ru", "Ru", "Ru", "Ru", "Ru", "Ru", "Ru", "Na", "Ru", "Ru", "Ru", "Ru", "Ru", "Ru", "Ru", "Ru", "Ru", "Ru", "Ru", "Ru", "Ru", "Ru", "Ru"], "cell": [[4.682946, 5.046903, 0.0], [-4.682946, 5.046903, 0.0], [0.0, -1.429956, 23.09771]], "positions": [[1.968247, 5.594943, 18.017853], [-1.928712, 3.082544, 18.028496], [-0.39985, -0.161964, 19.10366], [0.41025, 2.364514, 19.095507], [1.953549, 4.164136, 20.277558], [-1.938595, 1.647687, 20.283704], [-0.379965, 3.450878, 21.39653], [0.400766, 0.924395, 21.396759], [-2.724455, 2.711137, 22.554997], [2.743073, 5.237198, 22.555233], [-0.381594, 8.480014, 0.577175], [0.400745, 5.957492, 0.579313], [1.959085, 2.696976, 1.737797], [-1.94329, 5.220185, 1.737711], [-0.386291, 7.024927, 2.856239], [-4.280408, 4.501012, 2.853033], [-2.742815, 6.302839, 4.034751], [2.7575, 3.778907, 4.0316], [-0.395777, 5.596415, 5.105198], [0.411787, 8.120636, 5.105704], [-0.413212, 6.322895, 16.749408], [0.410182, 3.79609, 16.775883], [1.882386, 5.625116, 15.54989], [2.699809, 2.995661, 15.53145], [-0.408265, 4.883027, 14.435809], [0.424241, 2.404396, 14.414693], [1.933369, 4.155425, 13.244628], [-1.965697, 1.67491, 13.219013], [-0.390555, 3.441175, 12.157996], [0.393899, 5.971913, 12.135884], [1.952438, 2.714854, 10.959377], [2.740954, 5.212934, 10.98892], [-0.395873, 1.994065, 9.845759], [0.395531, 4.517908, 9.858521], [1.937608, 6.318638, 8.675919], [2.752902, 3.798809, 8.669607], [-0.401138, 5.606384, 7.601964], [0.407305, 3.08289, 7.597469], [1.939123, 4.867782, 6.352619], [-1.92591, 7.389784, 6.356695], [-2.744425, 5.600405, 18.03313], [2.770593, 3.072902, 18.023382], [-0.396353, 4.887761, 19.115217], [0.419857, 7.412176, 19.096784], [-2.722644, 4.167288, 20.281229], [-1.932007, 6.689427, 20.279902], [4.302514, 3.451552, 21.403975], [0.402166, 5.969447, 21.400333], [1.960695, 2.71355, 22.5548], [-1.941262, 5.238167, 22.557751], [-0.382152, 3.434125, 0.580782], [0.401211, 0.909695, 0.579058], [1.959434, 7.744188, 1.737999], [2.739508, 5.218902, 1.738197], [-0.38645, 1.977761, 2.853084], [0.402587, 4.501105, 2.85374], [1.940059, 6.302414, 4.034342], [-1.924648, 3.780264, 4.034232], [-0.398648, 0.547735, 5.102054], [0.4094, 3.071802, 5.10541], [-0.377323, 1.292688, 16.835286], [-4.251317, 3.764079, 16.8328], [-2.706693, 5.578689, 15.54605], [-1.937567, 3.057004, 15.503653], [-0.40239, -0.154981, 14.473676], [0.394966, 7.371452, 14.466734], [-2.715383, 4.160117, 13.229524], [-1.960995, 6.676512, 13.257596], [-0.387869, 8.474369, 12.104825], [0.39432, 0.959244, 12.103804], [-2.730647, 2.707014, 10.954784], [-1.947999, 5.230893, 10.962092], [-0.386357, 7.038743, 9.873917], [-4.285072, 4.521637, 9.847043], [-2.747001, 6.314803, 8.667761], [-1.923693, 3.780521, 8.680249], [-0.396361, 0.551792, 7.599728], [0.404264, 8.126784, 7.598412], [-2.743405, 4.868517, 6.35608], [-1.928371, 2.344083, 6.35382]]}}, {"cell": "clean Σ7(0001) twist boundary", "k_mesh": [5, 5, 1], "energy_eV": -494812.4085025816, "stress_GPa": [[0.6578, 0.0154, 0.0758], [0.0154, 0.58, 0.4806], [0.0758, 0.4806, -0.583]], "total_site_moment_bohr_magnetons": 0.0, "start_made_by": "relaxation in the learned potential PET-OMat", "start_angstrom": {"symbols": ["Ru", "Ru", "Ru", "Ru", "Ru", "Ru", "Ru", "Ru", "Ru", "Ru", "Ru", "Ru", "Ru", "Ru", "Ru", "Ru", "Ru", "Ru", "Ru", "Ru", "Ru", "Ru", "Ru", "Ru", "Ru", "Ru", "Ru", "Ru", "Ru", "Ru", "Ru", "Ru", "Ru", "Ru", "Ru", "Ru", "Ru", "Ru", "Ru", "Ru", "Ru", "Ru", "Ru", "Ru", "Ru", "Ru", "Ru", "Ru", "Ru", "Ru", "Ru", "Ru", "Ru", "Ru", "Ru", "Ru", "Ru", "Ru", "Ru", "Ru", "Ru", "Ru", "Ru", "Ru", "Ru", "Ru", "Ru", "Ru", "Ru", "Ru", "Ru", "Ru", "Ru", "Ru", "Ru", "Ru", "Ru", "Ru", "Ru", "Ru", "Ru", "Ru", "Ru", "Ru"], "cell": [[6.75925, 2.341473, 0.0], [1.35185, 7.024419, 0.0], [0.225308, 2.809767, 25.827049]], "positions": [[0.902868, 3.211576, 22.634739], [6.273424, 4.771866, 20.570507], [2.272997, 5.568204, 22.641307], [0.995891, 4.755861, 20.528429], [3.634771, 7.895809, 22.659712], [2.262351, 7.191777, 20.583], [4.953037, 10.230827, 22.644286], [3.587868, 9.466134, 20.482817], [4.951775, 5.563034, 22.679891], [3.578474, 4.743721, 20.551294], [6.321469, 7.865378, 22.657082], [4.992962, 7.099325, 20.512741], [7.659033, 10.244788, 22.645814], [6.302421, 9.418321, 20.603267], [0.686711, 0.401295, 1.081702], [7.665914, 11.79725, 24.779835], [2.037118, 2.747386, 1.080806], [0.915997, 4.772589, 24.774962], [3.38613, 5.085299, 1.077103], [2.259016, 7.119687, 24.779676], [4.741876, 7.427949, 1.081066], [3.609691, 9.457248, 24.762253], [4.742724, 2.742212, 1.099537], [3.611227, 4.769961, 24.778631], [6.094287, 5.078427, 1.082655], [4.96678, 7.113478, 24.78574], [7.437415, 7.425723, 1.085965], [6.316775, 9.451075, 24.780367], [2.073836, 7.429092, 5.292091], [7.447708, 8.988986, 3.225661], [2.058842, 2.777042, 5.256673], [0.695641, 1.953935, 3.215358], [3.355308, 5.101786, 5.345286], [2.030174, 4.332796, 3.208727], [4.771797, 7.448068, 5.310386], [3.399852, 6.637977, 3.18046], [4.764372, 2.740607, 5.386003], [3.401707, 1.964692, 3.215275], [6.095573, 5.000514, 5.281654], [4.718445, 4.304192, 3.206577], [7.356886, 7.44464, 5.325313], [6.078654, 6.628881, 3.219114], [1.527866, 5.028132, 16.110754], [6.664718, 7.181141, 18.223745], [4.035603, 4.066397, 16.116173], [2.498455, 3.848061, 18.25843], [7.931295, 10.066205, 16.132493], [6.378504, 9.893301, 18.171444], [3.668701, 6.715937, 16.137154], [2.118374, 6.446765, 18.192878], [6.184978, 5.710265, 16.138042], [4.672639, 5.524188, 18.300774], [3.288831, 9.412189, 16.096887], [0.430285, 2.116533, 18.216664], [5.777623, 8.407314, 16.131516], [4.251338, 8.155354, 18.227038], [1.547048, 5.052375, 11.862162], [6.749485, 7.171768, 13.999498], [4.0543, 4.053639, 11.860983], [2.508498, 3.827598, 13.985798], [7.913766, 10.072383, 11.869683], [6.371462, 9.851587, 13.999765], [3.662779, 6.722991, 11.852136], [2.12053, 6.497933, 13.99763], [6.176185, 5.726581, 11.863688], [4.634583, 5.501326, 14.008517], [1.924368, 2.37216, 11.861516], [0.383234, 2.151433, 13.992624], [5.788143, 8.395804, 11.874574], [4.242523, 8.169536, 14.001038], [1.635983, 5.043784, 7.643166], [6.769664, 7.19568, 9.746989], [4.04586, 4.058929, 7.639888], [2.518893, 3.815795, 9.731402], [7.87046, 10.105978, 7.635613], [5.010824, 2.811502, 9.765272], [3.630803, 6.701983, 7.554616], [2.112703, 6.516207, 9.725546], [6.170389, 5.782035, 7.66414], [4.627182, 5.50647, 9.725727], [1.912656, 2.330351, 7.690208], [0.361871, 2.15711, 9.729363], [5.796156, 8.373907, 7.608014], [4.259148, 8.157594, 9.742872]]}, "relaxed_by_dft_angstrom": {"symbols": ["Ru", "Ru", "Ru", "Ru", "Ru", "Ru", "Ru", "Ru", "Ru", "Ru", "Ru", "Ru", "Ru", "Ru", "Ru", "Ru", "Ru", "Ru", "Ru", "Ru", "Ru", "Ru", "Ru", "Ru", "Ru", "Ru", "Ru", "Ru", "Ru", "Ru", "Ru", "Ru", "Ru", "Ru", "Ru", "Ru", "Ru", "Ru", "Ru", "Ru", "Ru", "Ru", "Ru", "Ru", "Ru", "Ru", "Ru", "Ru", "Ru", "Ru", "Ru", "Ru", "Ru", "Ru", "Ru", "Ru", "Ru", "Ru", "Ru", "Ru", "Ru", "Ru", "Ru", "Ru", "Ru", "Ru", "Ru", "Ru", "Ru", "Ru", "Ru", "Ru", "Ru", "Ru", "Ru", "Ru", "Ru", "Ru", "Ru", "Ru", "Ru", "Ru", "Ru", "Ru"], "cell": [[6.75925, 2.341473, 0.0], [1.35185, 7.024419, 0.0], [0.225308, 2.809767, 25.827049]], "positions": [[0.908792, 3.205476, 22.630252], [6.289533, 4.764894, 20.567296], [2.272858, 5.557547, 22.635755], [0.986373, 4.737231, 20.539075], [3.629604, 7.889319, 22.662644], [2.272736, 7.161603, 20.574546], [4.957556, 10.221301, 22.638516], [3.597254, 9.46409, 20.501941], [4.958827, 5.553173, 22.67764], [3.583399, 4.739599, 20.54551], [6.322589, 7.866634, 22.65319], [4.987436, 7.086538, 20.51908], [7.662405, 10.235023, 22.640287], [6.300674, 9.409823, 20.586335], [0.688528, 0.401273, 1.095444], [7.66629, 11.79822, 24.766783], [2.039298, 2.750667, 1.087625], [0.918363, 4.769259, 24.771678], [3.388663, 5.08893, 1.098839], [2.262864, 7.117142, 24.771539], [4.740085, 7.43395, 1.097937], [3.609862, 9.453592, 24.751876], [4.745325, 2.746498, 1.110454], [3.615456, 4.765013, 24.762643], [6.093595, 5.081548, 1.091955], [4.967098, 7.110065, 24.763826], [7.437149, 7.429977, 1.088748], [6.317033, 9.448626, 24.774463], [2.062757, 7.436791, 5.297872], [7.445714, 8.995305, 3.231039], [2.064392, 2.788939, 5.275507], [0.695929, 1.963811, 3.220875], [3.366294, 5.114991, 5.339251], [2.032436, 4.332841, 3.21257], [4.76922, 7.453279, 5.315918], [3.395908, 6.647746, 3.182224], [4.759841, 2.743291, 5.36512], [3.399234, 1.97564, 3.221279], [6.088373, 5.031912, 5.288662], [4.727035, 4.310366, 3.203161], [7.369325, 7.462649, 5.316503], [6.082201, 6.64078, 3.224191], [1.530126, 5.043136, 16.115482], [6.673588, 7.184978, 18.225622], [4.039669, 4.070057, 16.118487], [2.489797, 3.851593, 18.252466], [7.925754, 10.073951, 16.134712], [6.375124, 9.906801, 18.189666], [3.66809, 6.725406, 16.140739], [2.125283, 6.468551, 18.201953], [6.18271, 5.722132, 16.143165], [4.661313, 5.544233, 18.273199], [3.285354, 9.416169, 16.100107], [0.416734, 2.141605, 18.21412], [5.780229, 8.416187, 16.133762], [4.257736, 8.169572, 18.232619], [1.549224, 5.049625, 11.85374], [6.744457, 7.173854, 14.006943], [4.054473, 4.050647, 11.844917], [2.507241, 3.82872, 14.003605], [7.910844, 10.067573, 11.860994], [6.368734, 9.854477, 14.011397], [3.661501, 6.720672, 11.840802], [2.120823, 6.497823, 14.005657], [6.172593, 5.725614, 11.855891], [4.633011, 5.502563, 14.019895], [1.923936, 2.368489, 11.849815], [0.383732, 2.155296, 13.99988], [5.786143, 8.393932, 11.855855], [4.23963, 8.171379, 14.016644], [1.622238, 5.03875, 7.640122], [6.764555, 7.179211, 9.741753], [4.036976, 4.044691, 7.632622], [2.513121, 3.805672, 9.728886], [7.878681, 10.081303, 7.640669], [5.010843, 2.807336, 9.762901], [3.637635, 6.68282, 7.584277], [2.112224, 6.502581, 9.719521], [6.159208, 5.759993, 7.656279], [4.624528, 5.495915, 9.721134], [1.912095, 2.314523, 7.671173], [0.364678, 2.149043, 9.725783], [5.803502, 8.370088, 7.613211], [4.252063, 8.153317, 9.739669]]}}, {"cell": "Σ7(0001) twist boundary with one Na", "site": "in place of one Ru, 0.2 Å from site 10, 10 neighbours at 2.45–2.86 Å and the next at 3.16", "energy_from_the_grain_eV": -1.157, "k_mesh": [5, 5, 1], "energy_eV": -490408.33608720865, "stress_GPa": [[-0.4123, 0.0754, 0.0391], [0.0754, -0.4264, -0.1348], [0.0391, -0.1348, -1.4979]], "total_site_moment_bohr_magnetons": 0.0, "start_made_by": "relaxation in the learned potential PET-OMat", "start_angstrom": {"symbols": ["Ru", "Ru", "Ru", "Ru", "Ru", "Ru", "Ru", "Ru", "Ru", "Ru", "Ru", "Ru", "Ru", "Ru", "Ru", "Ru", "Ru", "Ru", "Ru", "Ru", "Ru", "Ru", "Ru", "Ru", "Ru", "Ru", "Ru", "Ru", "Ru", "Ru", "Ru", "Ru", "Ru", "Ru", "Ru", "Ru", "Ru", "Ru", "Ru", "Ru", "Ru", "Ru", "Ru", "Ru", "Ru", "Ru", "Ru", "Ru", "Ru", "Ru", "Ru", "Ru", "Ru", "Na", "Ru", "Ru", "Ru", "Ru", "Ru", "Ru", "Ru", "Ru", "Ru", "Ru", "Ru", "Ru", "Ru", "Ru", "Ru", "Ru", "Ru", "Ru", "Ru", "Ru", "Ru", "Ru", "Ru", "Ru", "Ru", "Ru", "Ru", "Ru", "Ru", "Ru"], "cell": [[6.75925, 2.341473, 0.0], [1.35185, 7.024419, 0.0], [0.225308, 2.809767, 25.827049]], "positions": [[1.166984, 3.133751, 22.666618], [6.50178, 4.696937, 20.715202], [2.504636, 5.45844, 22.640852], [1.153385, 4.640633, 20.532254], [3.872868, 7.809669, 22.683529], [2.54363, 7.045474, 20.569196], [5.219233, 10.116823, 22.643182], [3.844905, 9.428621, 20.557883], [5.183974, 5.471919, 22.69239], [3.830419, 4.632861, 20.526735], [6.550731, 7.795187, 22.670262], [5.173794, 6.984207, 20.515119], [7.926755, 10.119961, 22.66897], [6.631826, 9.326099, 20.555594], [0.927991, 0.31606, 1.107119], [7.909485, 11.709328, 24.785909], [2.288367, 2.660055, 1.098223], [1.157946, 4.685226, 24.780383], [3.635428, 5.001958, 1.118373], [2.51458, 7.0231, 24.785817], [4.985194, 7.342457, 1.102815], [3.856639, 9.367534, 24.777035], [4.984931, 2.661603, 1.117811], [3.856114, 4.67245, 24.764113], [6.341851, 4.993176, 1.112428], [5.208862, 7.023462, 24.778494], [7.685517, 7.3382, 1.094439], [6.564195, 9.359532, 24.788212], [2.23073, 7.36014, 5.320381], [7.676576, 8.912914, 3.230541], [2.359597, 2.704835, 5.305961], [0.95094, 1.882108, 3.234692], [3.624104, 5.045578, 5.289184], [2.286896, 4.227701, 3.228683], [4.985121, 7.310213, 5.359129], [3.631599, 6.583615, 3.191555], [4.97838, 2.685331, 5.362397], [3.643297, 1.866362, 3.216685], [6.359932, 4.942989, 5.345539], [4.991573, 4.226812, 3.231465], [7.663835, 7.350372, 5.255396], [6.319121, 6.550872, 3.219316], [1.300993, 5.109643, 16.106527], [6.511099, 7.371903, 18.275114], [3.828813, 4.167103, 16.094661], [2.36901, 3.98343, 18.268896], [7.656221, 10.13993, 16.095452], [6.040219, 9.926549, 18.210598], [3.389798, 6.841712, 16.145319], [1.86596, 6.51352, 18.239073], [5.928337, 5.84288, 16.091965], [4.357278, 5.672218, 18.198463], [3.063706, 9.509024, 16.063626], [0.224911, 2.25647, 18.30529], [5.5409, 8.495402, 16.112871], [4.125028, 8.195679, 18.286145], [1.302655, 5.136612, 11.854285], [6.505832, 7.267367, 13.993552], [3.81065, 4.136067, 11.849523], [2.271207, 3.91909, 13.996046], [7.670701, 10.156308, 11.862443], [6.12336, 9.939549, 13.996706], [3.420499, 6.812115, 11.841074], [1.875904, 6.582352, 13.997841], [5.926595, 5.816404, 11.852301], [4.383316, 5.603304, 14.001934], [1.676151, 2.461116, 11.84767], [0.138455, 2.244515, 14.013811], [5.539272, 8.48471, 11.835289], [3.996606, 8.258749, 14.003872], [1.33043, 5.151699, 7.688812], [6.50872, 7.260172, 9.723575], [3.791564, 4.064805, 7.638321], [2.263181, 3.88921, 9.726512], [7.694598, 10.1531, 7.609607], [4.788668, 2.905978, 9.759357], [3.470597, 6.774523, 7.592652], [1.882383, 6.600768, 9.737935], [5.883298, 5.874182, 7.630753], [4.378348, 5.565784, 9.719009], [1.632819, 2.424455, 7.649895], [0.112231, 2.235751, 9.745588], [5.540178, 8.469543, 7.64039], [3.986952, 8.253078, 9.71949]]}, "relaxed_by_dft_angstrom": {"symbols": ["Ru", "Ru", "Ru", "Ru", "Ru", "Ru", "Ru", "Ru", "Ru", "Ru", "Ru", "Ru", "Ru", "Ru", "Ru", "Ru", "Ru", "Ru", "Ru", "Ru", "Ru", "Ru", "Ru", "Ru", "Ru", "Ru", "Ru", "Ru", "Ru", "Ru", "Ru", "Ru", "Ru", "Ru", "Ru", "Ru", "Ru", "Ru", "Ru", "Ru", "Ru", "Ru", "Ru", "Ru", "Ru", "Ru", "Ru", "Ru", "Ru", "Ru", "Ru", "Ru", "Ru", "Na", "Ru", "Ru", "Ru", "Ru", "Ru", "Ru", "Ru", "Ru", "Ru", "Ru", "Ru", "Ru", "Ru", "Ru", "Ru", "Ru", "Ru", "Ru", "Ru", "Ru", "Ru", "Ru", "Ru", "Ru", "Ru", "Ru", "Ru", "Ru", "Ru", "Ru"], "cell": [[6.75925, 2.341473, 0.0], [1.35185, 7.024419, 0.0], [0.225308, 2.809767, 25.827049]], "positions": [[1.158169, 3.133264, 22.659845], [6.489969, 4.697386, 20.710913], [2.501308, 5.464188, 22.65302], [1.174695, 4.65867, 20.530917], [3.864359, 7.805407, 22.675213], [2.5227, 7.041014, 20.571948], [5.204192, 10.126288, 22.652899], [3.839333, 9.420435, 20.534209], [5.17827, 5.470621, 22.685781], [3.811944, 4.648897, 20.534328], [6.548903, 7.790621, 22.66885], [5.172056, 6.991473, 20.514521], [7.916683, 10.126573, 22.662069], [6.607846, 9.341464, 20.56251], [0.920218, 0.306022, 1.106315], [7.904728, 11.704441, 24.792918], [2.280621, 2.646657, 1.101196], [1.14689, 4.680657, 24.774955], [3.628508, 4.991882, 1.107631], [2.506595, 7.021382, 24.794269], [4.979661, 7.329692, 1.103473], [3.851194, 9.363005, 24.77411], [4.97732, 2.650482, 1.113978], [3.846916, 4.67007, 24.774041], [6.336853, 4.979953, 1.113893], [5.203006, 7.019626, 24.781743], [7.677003, 7.325364, 1.092252], [6.557324, 9.355819, 24.781639], [2.240747, 7.340943, 5.323483], [7.673322, 8.890402, 3.235735], [2.336582, 2.663011, 5.290774], [0.939457, 1.858591, 3.231339], [3.617629, 5.009618, 5.303], [2.276296, 4.213539, 3.232517], [4.975038, 7.298895, 5.34715], [3.628008, 6.557765, 3.194946], [4.990796, 2.667378, 5.358574], [3.637267, 1.850791, 3.20892], [6.352644, 4.90214, 5.340694], [4.980014, 4.209659, 3.23719], [7.639102, 7.320647, 5.282747], [6.314871, 6.534131, 3.213284], [1.304902, 5.099917, 16.109447], [6.504747, 7.37504, 18.281445], [3.82967, 4.167714, 16.103897], [2.37863, 3.987329, 18.271165], [7.668997, 10.148, 16.085989], [6.054055, 9.915422, 18.189063], [3.401727, 6.836308, 16.141155], [1.86913, 6.506964, 18.220727], [5.939381, 5.830312, 16.088281], [4.350712, 5.652235, 18.225345], [3.065261, 9.510389, 16.068082], [0.237994, 2.239142, 18.313542], [5.547228, 8.491117, 16.120656], [4.128325, 8.18511, 18.269063], [1.306925, 5.149162, 11.860218], [6.518607, 7.276261, 13.999703], [3.817944, 4.146975, 11.85963], [2.27997, 3.923397, 13.990217], [7.679697, 10.168591, 11.857077], [6.124686, 9.943907, 13.992601], [3.429321, 6.819578, 11.853191], [1.880927, 6.584275, 14.004284], [5.935314, 5.828011, 11.851249], [4.392314, 5.608914, 14.00204], [1.683938, 2.472138, 11.850327], [0.14522, 2.247314, 14.015455], [5.547345, 8.494494, 11.838134], [4.010013, 8.261668, 14.000118], [1.352558, 5.172896, 7.671966], [6.524201, 7.282523, 9.718629], [3.810948, 4.10866, 7.650474], [2.272001, 3.914648, 9.726056], [7.679514, 10.194307, 7.605183], [4.793047, 2.920451, 9.753643], [3.472236, 6.819971, 7.59954], [1.886835, 6.619655, 9.740031], [5.893621, 5.898897, 7.628342], [4.391361, 5.589289, 9.71718], [1.646181, 2.453546, 7.654926], [0.124186, 2.25582, 9.756592], [5.54317, 8.482295, 7.63331], [3.999288, 8.269826, 9.714364]]}}, {"cell": "Σ7(0001) twist boundary with one Na", "site": "in place of one Ru, with the grains slid, 10 neighbours at 2.46–2.85 Å and the next at 3.16", "energy_from_the_grain_eV": -1.132, "k_mesh": [5, 5, 1], "energy_eV": -490408.31291979994, "stress_GPa": [[-0.3734, 0.1109, 0.0377], [0.1109, -0.4676, 0.0837], [0.0377, 0.0837, -1.4072]], "total_site_moment_bohr_magnetons": 0.0, "start_made_by": "relaxation in the learned potential PET-OMat", "start_angstrom": {"symbols": ["Ru", "Ru", "Ru", "Ru", "Ru", "Ru", "Ru", "Ru", "Ru", "Ru", "Ru", "Ru", "Ru", "Ru", "Ru", "Ru", "Ru", "Ru", "Ru", "Ru", "Ru", "Ru", "Ru", "Ru", "Ru", "Ru", "Ru", "Ru", "Ru", "Ru", "Ru", "Ru", "Na", "Ru", "Ru", "Ru", "Ru", "Ru", "Ru", "Ru", "Ru", "Ru", "Ru", "Ru", "Ru", "Ru", "Ru", "Ru", "Ru", "Ru", "Ru", "Ru", "Ru", "Ru", "Ru", "Ru", "Ru", "Ru", "Ru", "Ru", "Ru", "Ru", "Ru", "Ru", "Ru", "Ru", "Ru", "Ru", "Ru", "Ru", "Ru", "Ru", "Ru", "Ru", "Ru", "Ru", "Ru", "Ru", "Ru", "Ru", "Ru", "Ru", "Ru", "Ru"], "cell": [[6.75925, 2.341473, 0.0], [1.35185, 7.024419, 0.0], [0.225308, 2.809767, 25.827049]], "positions": [[1.116392, 2.849384, 22.64017], [6.49653, 4.346476, 20.578156], [2.484653, 5.165714, 22.637614], [1.108329, 4.374202, 20.55815], [3.852686, 7.54159, 22.648058], [2.576281, 6.694575, 20.571861], [5.208086, 9.869121, 22.639589], [3.830587, 9.169508, 20.601407], [5.187635, 5.187749, 22.642487], [3.8411, 4.405315, 20.450713], [6.542841, 7.53208, 22.678233], [5.17747, 6.757506, 20.55365], [7.903566, 9.836657, 22.639069], [6.561737, 9.07733, 20.529774], [0.907492, 0.035416, 1.088756], [7.894921, 11.426333, 24.764421], [2.269075, 2.383454, 1.074937], [1.139306, 4.403658, 24.771898], [3.613743, 4.723481, 1.112441], [2.498824, 6.749864, 24.766761], [4.966694, 7.08088, 1.083227], [3.836013, 9.091692, 24.762838], [4.982226, 2.382807, 1.088177], [3.845586, 4.408994, 24.745523], [6.322642, 4.723876, 1.085793], [5.189079, 6.747732, 24.757874], [7.663263, 7.062489, 1.076121], [6.54173, 9.089673, 24.773123], [2.163385, 7.172994, 5.376463], [7.693724, 8.599179, 3.235385], [2.25736, 2.298411, 5.297169], [0.914128, 1.600605, 3.201298], [3.586739, 4.825982, 5.390823], [2.238679, 3.927995, 3.184437], [5.017138, 7.189815, 5.367569], [3.622917, 6.32324, 3.147637], [5.035252, 2.378299, 5.290019], [3.637618, 1.630531, 3.187874], [6.40729, 4.749895, 5.350332], [4.994946, 3.948916, 3.171823], [7.585706, 7.048196, 5.316143], [6.279057, 6.290208, 3.189963], [1.318467, 5.415525, 16.143565], [6.544573, 7.535022, 18.328336], [3.834274, 4.413812, 16.100468], [2.285557, 4.170022, 18.227448], [7.675682, 10.462201, 16.140374], [6.157244, 10.23802, 18.252719], [3.429132, 7.074057, 16.141446], [1.822771, 6.889656, 18.212289], [5.941911, 6.104439, 16.143026], [4.376446, 5.881871, 18.20716], [3.080307, 9.764095, 16.14077], [0.193094, 2.608346, 18.198081], [5.58388, 8.771128, 16.140135], [4.066427, 8.475548, 18.206261], [1.318525, 5.41624, 11.870489], [6.527624, 7.534796, 14.029324], [3.830114, 4.405715, 11.863474], [2.281379, 4.188372, 14.020462], [7.691278, 10.426953, 11.878749], [6.1455, 10.208398, 14.016001], [3.445179, 7.085202, 11.867052], [1.893878, 6.866092, 14.020941], [5.955177, 6.086373, 11.85945], [4.40949, 5.863771, 14.014553], [1.701312, 2.736504, 11.870339], [0.165213, 2.524662, 14.019379], [5.559292, 8.748346, 11.850957], [4.020852, 8.531357, 14.024934], [1.353525, 5.441431, 7.659072], [6.533608, 7.516324, 9.729021], [3.861703, 4.331074, 7.796035], [2.262098, 4.188455, 9.759096], [7.673066, 10.374427, 7.604034], [4.815212, 3.150038, 9.777869], [3.503836, 7.059372, 7.651914], [1.903256, 6.871737, 9.764924], [5.9194, 6.067913, 7.586951], [4.420365, 5.864857, 9.752019], [1.663762, 2.794896, 7.643726], [0.151942, 2.49584, 9.753998], [5.531125, 8.713076, 7.635057], [3.991219, 8.533527, 9.732323]]}, "relaxed_by_dft_angstrom": {"symbols": ["Ru", "Ru", "Ru", "Ru", "Ru", "Ru", "Ru", "Ru", "Ru", "Ru", "Ru", "Ru", "Ru", "Ru", "Ru", "Ru", "Ru", "Ru", "Ru", "Ru", "Ru", "Ru", "Ru", "Ru", "Ru", "Ru", "Ru", "Ru", "Ru", "Ru", "Ru", "Ru", "Na", "Ru", "Ru", "Ru", "Ru", "Ru", "Ru", "Ru", "Ru", "Ru", "Ru", "Ru", "Ru", "Ru", "Ru", "Ru", "Ru", "Ru", "Ru", "Ru", "Ru", "Ru", "Ru", "Ru", "Ru", "Ru", "Ru", "Ru", "Ru", "Ru", "Ru", "Ru", "Ru", "Ru", "Ru", "Ru", "Ru", "Ru", "Ru", "Ru", "Ru", "Ru", "Ru", "Ru", "Ru", "Ru", "Ru", "Ru", "Ru", "Ru", "Ru", "Ru"], "cell": [[6.75925, 2.341473, 0.0], [1.35185, 7.024419, 0.0], [0.225308, 2.809767, 25.827049]], "positions": [[1.117685, 2.858504, 22.635302], [6.486652, 4.37375, 20.575258], [2.489565, 5.190413, 22.629564], [1.123485, 4.404112, 20.548289], [3.854808, 7.552738, 22.649301], [2.564865, 6.73214, 20.565001], [5.200693, 9.883396, 22.638679], [3.829626, 9.176835, 20.564975], [5.186248, 5.200715, 22.638165], [3.84002, 4.412653, 20.490803], [6.544918, 7.537795, 22.679509], [5.188094, 6.770658, 20.54353], [7.900781, 9.860004, 22.636593], [6.560402, 9.091217, 20.542573], [0.906382, 0.049196, 1.081521], [7.894575, 11.43281, 24.779295], [2.268836, 2.381472, 1.075149], [1.137775, 4.415253, 24.757364], [3.61107, 4.729791, 1.096078], [2.496456, 6.756743, 24.769247], [4.967378, 7.085211, 1.085117], [3.836799, 9.107694, 24.762896], [4.977889, 2.387113, 1.090769], [3.843986, 4.417017, 24.756227], [6.329253, 4.731712, 1.095242], [5.19435, 6.754059, 24.764434], [7.660207, 7.065317, 1.080019], [6.539998, 9.098816, 24.766862], [2.169124, 7.178365, 5.359829], [7.695664, 8.606763, 3.232209], [2.246844, 2.305161, 5.275139], [0.911101, 1.601278, 3.204914], [3.576833, 4.820084, 5.404694], [2.244324, 3.939964, 3.178758], [5.021017, 7.191257, 5.358931], [3.62434, 6.312159, 3.154117], [5.032783, 2.366432, 5.302929], [3.635212, 1.624635, 3.190664], [6.413445, 4.727341, 5.360587], [4.978524, 3.954223, 3.173344], [7.577688, 7.055021, 5.317327], [6.277245, 6.287563, 3.186742], [1.317025, 5.397843, 16.144539], [6.53288, 7.529723, 18.297223], [3.827167, 4.40396, 16.103617], [2.292624, 4.163882, 18.238684], [7.683417, 10.444065, 16.138802], [6.15659, 10.218395, 18.234856], [3.430243, 7.062426, 16.143257], [1.813517, 6.858088, 18.21471], [5.947445, 6.084116, 16.143048], [4.390403, 5.855719, 18.238733], [3.077967, 9.752875, 16.144863], [0.196225, 2.572417, 18.210169], [5.575964, 8.755234, 16.141684], [4.059596, 8.464281, 18.212237], [1.317325, 5.411693, 11.87064], [6.531028, 7.524449, 14.032691], [3.832137, 4.400926, 11.871571], [2.281462, 4.180727, 14.010953], [7.694839, 10.423495, 11.8744], [6.143515, 10.19989, 14.018836], [3.446351, 7.078188, 11.870854], [1.890226, 6.858298, 14.021901], [5.95874, 6.078199, 11.856133], [4.412018, 5.853457, 14.019654], [1.699546, 2.732109, 11.874993], [0.164053, 2.51453, 14.022719], [5.562662, 8.741494, 11.86366], [4.023225, 8.521674, 14.014962], [1.344461, 5.425635, 7.657698], [6.537852, 7.52388, 9.743131], [3.871378, 4.341371, 7.795132], [2.268933, 4.188155, 9.751411], [7.666595, 10.384405, 7.602459], [4.808681, 3.150262, 9.773263], [3.494418, 7.074645, 7.623817], [1.901644, 6.869111, 9.764884], [5.928799, 6.09485, 7.60476], [4.42314, 5.865427, 9.747494], [1.676234, 2.778937, 7.653496], [0.149658, 2.495987, 9.751831], [5.538998, 8.70154, 7.62901], [4.0052, 8.527571, 9.735259]]}}, {"cell": "Σ7(0001) twist boundary with one Na", "site": "in place of one Ru, with the grains slid, 10 neighbours at 2.46–2.85 Å and the next at 3.14", "energy_from_the_grain_eV": -1.094, "k_mesh": [5, 5, 1], "energy_eV": -490408.2739972234, "stress_GPa": [[-0.2803, -0.0292, 0.198], [-0.0292, -0.5198, 0.4432], [0.198, 0.4432, -1.4586]], "total_site_moment_bohr_magnetons": 0.0, "start_made_by": "relaxation in the learned potential PET-OMat", "start_angstrom": {"symbols": ["Ru", "Ru", "Ru", "Ru", "Ru", "Ru", "Ru", "Na", "Ru", "Ru", "Ru", "Ru", "Ru", "Ru", "Ru", "Ru", "Ru", "Ru", "Ru", "Ru", "Ru", "Ru", "Ru", "Ru", "Ru", "Ru", "Ru", "Ru", "Ru", "Ru", "Ru", "Ru", "Ru", "Ru", "Ru", "Ru", "Ru", "Ru", "Ru", "Ru", "Ru", "Ru", "Ru", "Ru", "Ru", "Ru", "Ru", "Ru", "Ru", "Ru", "Ru", "Ru", "Ru", "Ru", "Ru", "Ru", "Ru", "Ru", "Ru", "Ru", "Ru", "Ru", "Ru", "Ru", "Ru", "Ru", "Ru", "Ru", "Ru", "Ru", "Ru", "Ru", "Ru", "Ru", "Ru", "Ru", "Ru", "Ru", "Ru", "Ru", "Ru", "Ru", "Ru", "Ru"], "cell": [[6.75925, 2.341473, 0.0], [1.35185, 7.024419, 0.0], [0.225308, 2.809767, 25.827049]], "positions": [[1.305033, 2.766583, 22.687575], [6.661832, 4.272001, 20.596403], [2.659843, 5.051971, 22.635202], [1.23519, 4.365232, 20.558007], [4.032484, 7.416207, 22.700941], [2.715362, 6.56484, 20.548657], [5.414869, 9.775482, 22.720925], [4.097205, 9.076162, 20.494003], [5.379009, 5.080753, 22.676266], [4.073924, 4.434324, 20.499521], [6.70363, 7.47525, 22.684352], [5.410921, 6.556109, 20.534107], [8.114857, 9.757439, 22.685018], [6.856948, 9.001045, 20.49343], [1.099369, -0.051338, 1.115596], [8.086104, 11.342094, 24.792094], [2.452934, 2.288575, 1.105074], [1.317444, 4.320473, 24.795957], [3.808258, 4.641216, 1.11823], [2.686012, 6.644854, 24.789746], [5.148065, 6.979807, 1.112133], [4.023027, 9.00109, 24.772742], [5.16049, 2.297673, 1.107398], [4.0259, 4.317551, 24.778623], [6.506434, 4.640323, 1.118552], [5.382205, 6.654139, 24.779183], [7.864737, 6.972787, 1.098393], [6.740645, 9.001654, 24.799966], [2.379593, 6.987735, 5.328154], [7.844497, 8.525373, 3.224475], [2.47131, 2.301734, 5.333621], [1.097197, 1.523625, 3.243621], [3.840307, 4.6633, 5.253713], [2.460543, 3.841026, 3.230465], [5.104288, 7.023672, 5.342291], [3.792066, 6.228133, 3.2321], [5.1973, 2.317861, 5.316125], [3.817759, 1.527108, 3.206434], [6.529941, 4.703689, 5.396459], [5.185183, 3.85682, 3.220292], [7.887019, 6.906543, 5.300737], [6.494448, 6.216508, 3.231228], [1.134578, 5.516735, 16.144744], [6.349527, 7.660712, 18.27862], [3.664743, 4.513954, 16.103287], [2.141749, 4.256938, 18.202707], [7.485602, 10.553119, 16.13895], [5.97527, 10.266755, 18.266894], [3.238928, 7.157287, 16.095068], [1.658086, 6.996242, 18.249002], [5.746119, 6.193857, 16.119374], [4.171176, 5.982005, 18.248044], [2.865116, 9.877562, 16.115088], [-0.00411, 2.703426, 18.203336], [5.39841, 8.855665, 16.119689], [3.799072, 8.573758, 18.08036], [1.129211, 5.507883, 11.853095], [6.341797, 7.625896, 14.011981], [3.635087, 4.495687, 11.84543], [2.095427, 4.284705, 14.010629], [7.494586, 10.513332, 11.859693], [5.954714, 10.299056, 14.006866], [3.254416, 7.173999, 11.854128], [1.698165, 6.957017, 14.011075], [5.76215, 6.173982, 11.851311], [4.218201, 5.951326, 13.995901], [1.512316, 2.829193, 11.860593], [-0.030561, 2.61542, 14.002361], [5.373899, 8.844033, 11.835159], [3.829003, 8.628759, 14.006317], [1.096504, 5.564902, 7.626556], [6.336003, 7.606607, 9.720381], [3.61111, 4.461368, 7.695498], [2.059918, 4.27057, 9.733657], [7.488723, 10.445588, 7.640123], [4.606146, 3.249267, 9.736119], [3.349038, 7.158829, 7.686139], [1.722029, 6.954154, 9.736171], [5.760228, 6.128429, 7.645535], [4.226937, 5.935661, 9.732044], [1.469258, 2.848781, 7.599716], [-0.026241, 2.579427, 9.760874], [5.361096, 8.812917, 7.582542], [3.813616, 8.639311, 9.739084]]}, "relaxed_by_dft_angstrom": {"symbols": ["Ru", "Ru", "Ru", "Ru", "Ru", "Ru", "Ru", "Na", "Ru", "Ru", "Ru", "Ru", "Ru", "Ru", "Ru", "Ru", "Ru", "Ru", "Ru", "Ru", "Ru", "Ru", "Ru", "Ru", "Ru", "Ru", "Ru", "Ru", "Ru", "Ru", "Ru", "Ru", "Ru", "Ru", "Ru", "Ru", "Ru", "Ru", "Ru", "Ru", "Ru", "Ru", "Ru", "Ru", "Ru", "Ru", "Ru", "Ru", "Ru", "Ru", "Ru", "Ru", "Ru", "Ru", "Ru", "Ru", "Ru", "Ru", "Ru", "Ru", "Ru", "Ru", "Ru", "Ru", "Ru", "Ru", "Ru", "Ru", "Ru", "Ru", "Ru", "Ru", "Ru", "Ru", "Ru", "Ru", "Ru", "Ru", "Ru", "Ru", "Ru", "Ru", "Ru", "Ru"], "cell": [[6.75925, 2.341473, 0.0], [1.35185, 7.024419, 0.0], [0.225308, 2.809767, 25.827049]], "positions": [[1.305933, 2.777368, 22.692214], [6.645606, 4.295386, 20.597854], [2.666603, 5.078391, 22.640663], [1.259082, 4.395759, 20.55668], [4.035581, 7.444047, 22.695523], [2.687655, 6.599433, 20.564357], [5.404188, 9.791294, 22.724675], [4.082791, 9.087411, 20.467366], [5.372646, 5.103729, 22.667938], [4.069063, 4.452319, 20.509356], [6.706947, 7.481625, 22.683847], [5.413573, 6.580852, 20.520243], [8.110268, 9.78265, 22.678207], [6.856762, 9.015005, 20.517105], [1.095534, -0.034045, 1.104282], [8.083229, 11.352101, 24.801567], [2.453618, 2.300121, 1.101329], [1.314736, 4.338267, 24.784307], [3.809529, 4.652099, 1.102581], [2.683124, 6.660712, 24.790476], [5.156824, 6.991113, 1.111044], [4.024722, 9.017574, 24.775126], [5.158925, 2.311561, 1.114464], [4.026802, 4.338206, 24.779889], [6.512813, 4.653886, 1.113653], [5.389163, 6.665859, 24.783094], [7.866298, 6.98205, 1.100115], [6.745255, 9.017017, 24.786405], [2.391928, 7.020258, 5.324554], [7.853716, 8.542596, 3.231569], [2.461021, 2.314177, 5.313362], [1.09976, 1.533111, 3.24455], [3.836466, 4.680274, 5.283539], [2.465255, 3.863286, 3.232996], [5.124362, 7.036371, 5.342506], [3.80142, 6.231779, 3.220163], [5.19469, 2.325793, 5.329418], [3.815588, 1.530593, 3.201647], [6.544159, 4.676849, 5.366098], [5.171594, 3.87401, 3.229581], [7.866429, 6.927696, 5.309061], [6.498983, 6.220368, 3.225824], [1.133418, 5.490596, 16.133458], [6.357399, 7.6534, 18.270118], [3.653143, 4.497291, 16.109151], [2.129485, 4.258136, 18.214987], [7.492149, 10.527806, 16.134077], [5.983653, 10.252232, 18.254596], [3.240015, 7.144374, 16.099946], [1.65341, 6.945716, 18.23661], [5.751223, 6.172569, 16.123095], [4.176824, 5.952403, 18.269919], [2.86948, 9.859378, 16.120914], [0.001761, 2.648414, 18.217404], [5.396934, 8.836937, 16.128035], [3.802144, 8.552274, 18.083276], [1.123333, 5.497782, 11.855812], [6.342568, 7.609559, 14.017599], [3.633195, 4.482061, 11.851902], [2.097797, 4.268461, 13.996763], [7.494758, 10.505173, 11.853319], [5.954862, 10.283861, 14.010352], [3.256988, 7.163721, 11.857159], [1.694308, 6.943773, 14.004821], [5.767066, 6.158906, 11.845347], [4.219174, 5.935904, 14.000318], [1.508451, 2.815279, 11.8646], [-0.032999, 2.600665, 14.009814], [5.37436, 8.830839, 11.845877], [3.833006, 8.611407, 13.996929], [1.096643, 5.535039, 7.643167], [6.334931, 7.604406, 9.722154], [3.616185, 4.443028, 7.67653], [2.070723, 4.260768, 9.733416], [7.494441, 10.457365, 7.625449], [4.601246, 3.239991, 9.735568], [3.326242, 7.158591, 7.653266], [1.715503, 6.946241, 9.740338], [5.763859, 6.13971, 7.650415], [4.222524, 5.923068, 9.735835], [1.471665, 2.830597, 7.629425], [-0.032615, 2.572699, 9.761232], [5.358825, 8.792106, 7.595646], [3.82051, 8.620062, 9.734081]]}}], "run_times": ["r²SCAN lattice constants in the DFT code (2 atoms): 54 s on 16 vCPUs (Intel Xeon).", "r²SCAN equation of state in the DFT code (2 atoms): 19 s on 16 vCPUs (AMD EPYC).", "vibrations with the learned potential PET-OMat (96 atoms): 56 s on 16 vCPUs (AMD EPYC).", "search for sites, and vibrations, with the learned potential PET-OMat, 4 runs (80 to 96 atoms): 105 to 199 s each on 16 vCPUs (AMD EPYC, Intel Xeon).", "r²SCAN relaxation, 13 runs (80 to 96 atoms): 39 to 1,285 s each on 16 vCPUs (AMD EPYC, Intel Xeon).", "search for the boundary's structure with the learned potential PET-OMat, 3 runs (80 to 88 atoms): 65 to 67 s each on 16 vCPUs (AMD EPYC)."]}